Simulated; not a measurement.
{"series": "On fluorides and fluorinated surfaces, a metal atom takes 3 acac in exchange for the surface's halide", "what_changes": "the surface", "about": "These values are gathered from the members' own records, and the series may have further members that aren't given here. A pair of members is compared in the methods that have both. The methods disagree on it if two put it in opposite orders, each by more than any stated margin, and it's otherwise too close to tell if one is within that margin. Signs are counted likewise. A percentage is null where the mean size is within the margin. Agreement between methods doesn't show that they're right.", "quantities": [{"quantity": "the energy to take up the last ligand from its acid, in eV", "methods_and_checks": ["A model of a step in thermal atomic layer etching. Materials and reagents are varied systematically, so this pair needn't be a known or workable etch. Each value is the energy of its equation's right side less the left, so a large positive one is a very unfavourable step. What isn't in square brackets is a gas. Each gas is the one written molecule, though some would condense or form dimers, as those of Al and Ga do strongly. Plane-wave PAW DFT, with no zero-point terms. Learned potentials proposed the structures, r²SCAN+rVV10 converged them, and any other method is a single point on those. RPBE has no dispersion term, so can put a state that dispersion binds, as it does a large adsorbed molecule, far too high. This sort missed our check against the temperatures at which chlorosilanes and TiCl₄ begin to etch fluoride powders, which tests only an order. Over 17 cases, the energy of an atom's whole removal from one flat face in r²SCAN+rVV10 put 28 of 38 like pairs (74%) in the measured order, where the mark was 75% and chance gives 50%. Those cases rest on seven slabs, and no other ligand or sort of surface was tested. With two or more ligands on the atom, one search alone can miss a far lower form. "], "members": [{"member": "CrF₃(01-12) at its fivefold site", "note": "[Cr with 2 acac] + Hacac → [Cr with 3 acac] + HF. With 2 acac, 1 of the surface's own F has gone to a new site, and that state's energy includes this, on which the methods can differ much. With 3 acac, 1 of the surface's own F has gone to a new site, and that state's energy includes this, on which the methods can differ much. acac is acetylacetonate. By a learned potential, the surface with 2 acac on its Cr atom and 2 F fewer is metastable by about 1.2 eV. HSE06-D3(BJ) and rev-vdW-DF2 are less sure here. Its own record lists a doubt.", "r²SCAN+rVV10": 0.55, "HSE06-D3(BJ)": 1.15, "rev-vdW-DF2": 0.67}, {"member": "FeF₃(01-12) at its fivefold site", "note": "[Fe with 2 acac] + Hacac → [Fe with 3 acac] + HF. With 3 acac, the Fe atom has moved 6.5 Å from its site, and is already partly removed. acac is acetylacetonate. By a learned potential, the surface with 2 acac on its Fe atom and 2 F fewer is metastable by about 1.1 eV. HSE06-D3(BJ) is less sure here. Its own record lists a doubt.", "HSE06-D3(BJ)": 0.89, "rev-vdW-DF2": 0.78, "RPBE": 1.13}, {"member": "GaF₃(01-12) at its fivefold site", "note": "[Ga with 2 acac] + Hacac → [Ga with 3 acac] + HF. acac is acetylacetonate. By a learned potential, the surface with 3 acac on its Ga atom and 3 F fewer is metastable by about 2.9 eV.", "r²SCAN+rVV10": 1.12, "HSE06-D3(BJ)": 1.07, "RPBE": 1.57, "ωB97M-V": 0.98}, {"member": "GaF₃(01-12) at its sixfold site", "note": "[Ga with 2 acac] + Hacac → [Ga with 3 acac] + HF. With 3 acac, the Ga atom has moved 2.1 Å from its site, and is already partly removed. acac is acetylacetonate. By a learned potential, the surface with 3 acac on its Ga atom and 3 F fewer is metastable by about 2.1 eV. Its own record lists a doubt.", "r²SCAN+rVV10": 1.12, "HSE06-D3(BJ)": 0.9, "rev-vdW-DF2": 1.06, "RPBE": 1.37, "ωB97M-V": 0.99}, {"member": "GaF₃(01-12) with one added GaF₃ unit", "note": "[Ga with 2 acac] + Hacac → [Ga with 3 acac] + HF. acac is acetylacetonate.", "r²SCAN+rVV10": -0.13, "HSE06-D3(BJ)": 0.01, "rev-vdW-DF2": 0.15, "RPBE": 1.48, "ωB97M-V": -0.27}, {"member": "HfF₄(-111)", "note": "[Hf with 2 acac] + Hacac → [Hf with 3 acac] + HF. acac is acetylacetonate. By a learned potential, the surface with 3 acac on its Hf atom and 3 F fewer is metastable by about 0.6 eV. This slab ends otherwise than ZrF₄'s of the same face, with two terminal F on the site for one, so their difference isn't the element's.", "r²SCAN+rVV10": 0.23, "HSE06-D3(BJ)": 0.42, "RPBE": 2.31, "ωB97M-V": 0.16}, {"member": "HfF₄(100)", "note": "[Hf with 2 acac] + Hacac → [Hf with 3 acac] + HF. acac is acetylacetonate. By a learned potential, the surface with 3 acac on its Hf atom and 3 F fewer is metastable by about 0.3 eV. Its own record lists a doubt.", "r²SCAN+rVV10": 0.26, "HSE06-D3(BJ)": 0.32, "rev-vdW-DF2": 0.47, "RPBE": 1.81, "ωB97M-V": 0.09}, {"member": "HfF₄(100) with one added HfF₄ unit", "note": "[Hf with 2 acac] + Hacac → [Hf with 3 acac] + HF. It starts from a rebuilt surface, 0.09 eV below the prepared one in r²SCAN+rVV10, in which the Hf atom has 6 F as neighbours. HSE06-D3(BJ), rev-vdW-DF2 and above all RPBE put the prepared surface below the rebuilt one, which shifts their values wherever only one side is rebuilt. With 2 acac, 1 of the surface's own F has gone to a new site, and that state's energy includes this, on which the methods can differ much. acac is acetylacetonate. By a learned potential, the surface with 3 acac on its Hf atom and 3 F fewer is metastable by about 0.3 eV. Its own record lists a doubt.", "r²SCAN+rVV10": -0.31, "HSE06-D3(BJ)": -0.3, "rev-vdW-DF2": -0.09, "RPBE": 1.22, "ωB97M-V": -0.48}, {"member": "InF₃(01-12)", "note": "[In with 2 acac] + Hacac → [In with 3 acac] + HF. With 2 acac, 1 of the surface's own F has gone to a new site, and that state's energy includes this, on which the methods can differ much. With 3 acac, 2 of the surface's own F have gone to new sites, and that state's energy includes this, on which the methods can differ much. acac is acetylacetonate. By a learned potential, the surface with 3 acac on its In atom and 3 F fewer is metastable by about 0.8 eV. Its own record lists a doubt.", "r²SCAN+rVV10": 0.65, "HSE06-D3(BJ)": 0.61, "rev-vdW-DF2": 0.59, "RPBE": 1.23, "ωB97M-V": 0.48}, {"member": "LaF₃(0001)", "note": "[La with 2 acac] + Hacac → [La with 3 acac] + HF. acac is acetylacetonate. By a learned potential, the surface with 3 acac on its La atom and 3 F fewer is metastable by about 0.9 eV.", "r²SCAN+rVV10": 0.55, "HSE06-D3(BJ)": 0.58, "rev-vdW-DF2": 0.61, "RPBE": 1.91, "ωB97M-V": 0.36}, {"member": "ScF₃(100) at its fivefold site", "note": "[Sc with 2 acac] + Hacac → [Sc with 3 acac] + HF. With 3 acac, the Sc atom has moved 3.4 Å from its site, and is already partly removed. acac is acetylacetonate. By a learned potential, the surface with 3 acac on its Sc atom and 3 F fewer is metastable by about 2.7 eV. Its own record lists a doubt.", "r²SCAN+rVV10": 1.13, "HSE06-D3(BJ)": 1.21, "rev-vdW-DF2": 1.13, "RPBE": 1.92, "ωB97M-V": 1.06}, {"member": "ScF₃(100) at its sixfold site", "note": "[Sc with 2 acac] + Hacac → [Sc with 3 acac] + HF. acac is acetylacetonate. By a learned potential, the surface with 3 acac on its Sc atom and 3 F fewer is metastable by about 1.4 eV. Its own record lists a doubt.", "r²SCAN+rVV10": 0.76, "HSE06-D3(BJ)": 0.89, "RPBE": 2.15, "ωB97M-V": 0.63}, {"member": "SnF₄(001)", "note": "[Sn with 2 acac] + Hacac → [Sn with 3 acac] + HF. With 3 acac, the Sn atom has moved 4.6 Å from its site, and is already partly removed. acac is acetylacetonate. By a learned potential, the surface with 3 acac on its Sn atom and 3 F fewer is metastable by about 0.8 eV. Its own record lists a doubt.", "r²SCAN+rVV10": 0.54, "HSE06-D3(BJ)": 0.24, "RPBE": 0.54}, {"member": "YF₃(010)", "note": "[Y with 2 acac] + Hacac → [Y with 3 acac] + HF. acac is acetylacetonate. By a learned potential, the surface with 3 acac on its Y atom and 3 F fewer is metastable by about 0.6 eV.", "r²SCAN+rVV10": 0.43, "HSE06-D3(BJ)": 0.48, "rev-vdW-DF2": 0.65, "RPBE": 2.0}, {"member": "YF₃(010) with one added YF₃ unit", "note": "[Y with 2 acac] + Hacac → [Y with 3 acac] + HF. acac is acetylacetonate.", "r²SCAN+rVV10": 0.07, "HSE06-D3(BJ)": 0.12, "rev-vdW-DF2": 0.26, "ωB97M-V": -0.06}, {"member": "amorphous AlF₃", "note": "No reliable value was found."}, {"member": "amorphous AlOF", "note": "No reliable value was found."}, {"member": "amorphous Al₂O₃ with 7.2 F per nm²", "note": "[Al with 2 acac] + Hacac → [Al with 3 acac] + HF. With 2 acac, the Al atom has moved 2.8 Å from its site. With 3 acac, the Al atom has moved 2.9 Å from its site. acac is acetylacetonate. The whole face can rebuild to a lower form. Its own record lists a doubt.", "r²SCAN+rVV10": 0.66, "rev-vdW-DF2": 0.86, "ωB97M-V": 0.44}, {"member": "amorphous GaF₃", "note": "[Ga with 2 acac] + Hacac → [Ga with 3 acac] + HF. acac is acetylacetonate. By a learned potential, the surface with 2 acac on its Ga atom and 2 F fewer is metastable by about 0.3 eV. Its own record lists a doubt.", "r²SCAN+rVV10": 0.21, "HSE06-D3(BJ)": 0.15, "RPBE": 1.27, "ωB97M-V": 0.02}, {"member": "amorphous HfF₄", "note": "[Hf with 2 acac] + Hacac → [Hf with 3 acac] + HF. With 3 acac, 2 of the surface's own F have gone to new sites, and that state's energy includes this, on which the methods can differ much. acac is acetylacetonate. By a learned potential, the surface with 3 acac on its Hf atom and 3 F fewer is metastable by about 0.4 eV. Its own record lists a doubt.", "r²SCAN+rVV10": 0.42, "HSE06-D3(BJ)": 0.41, "rev-vdW-DF2": 0.53, "ωB97M-V": 0.24}, {"member": "amorphous HfOF₂", "note": "[Hf with 2 acac] + Hacac → [Hf with 3 acac] + HF. It starts from a rebuilt surface, 0.24 eV below the prepared one in r²SCAN+rVV10, in which the Hf atom has moved 2.1 Å and has 6 F and 1 O as neighbours. With 2 acac, 1 of the surface's own F has gone to a new site, and that state's energy includes this, on which the methods can differ much. With 3 acac, the Hf atom has moved 2.0 Å from its place in the rebuilt surface. acac is acetylacetonate. By a learned potential, the surface with 3 acac on its Hf atom and 3 F fewer is metastable by about 0.3 eV. Its own record lists a doubt.", "r²SCAN+rVV10": 0.44, "HSE06-D3(BJ)": 0.4, "rev-vdW-DF2": 0.53, "RPBE": 1.68}, {"member": "amorphous HfO₂ with 6.7 F per nm²", "note": "[Hf with 2 acac] + Hacac → [Hf with 3 acac] + HF. It starts from a rebuilt surface, 0.21 eV below the prepared one in r²SCAN+rVV10, in which the Hf atom has 5 F and 1 O as neighbours. An O and an F beside that atom have traded sites. With 3 acac, 1 of the surface's own O has changed site. That state's energy includes this, on which the methods can differ much. acac is acetylacetonate. The whole face can rebuild to a lower form. Its own record lists a doubt.", "r²SCAN+rVV10": -0.26, "HSE06-D3(BJ)": -0.41, "rev-vdW-DF2": -0.17, "RPBE": 0.83, "ωB97M-V": -0.41}, {"member": "amorphous ZrF₄", "note": "[Zr with 2 acac] + Hacac → [Zr with 3 acac] + HF. With 3 acac, the Zr atom has moved 2.7 Å from its site. With 3 acac, a ligand is mainly bonded to a neighbouring Zr atom. acac is acetylacetonate. Its own record lists a doubt.", "r²SCAN+rVV10": 0.41, "HSE06-D3(BJ)": 0.26, "rev-vdW-DF2": 0.31, "RPBE": 0.75, "ωB97M-V": 0.27}, {"member": "fluorinated anatase TiO₂(101), with 10.3 F per nm²", "note": "[Ti with 2 acac] + Hacac → [Ti with 3 acac] + HF. With 3 acac, 1 of the surface's own O has changed site. That state's energy includes this, on which the methods can differ much. With 3 acac, the Ti atom has moved 2.8 Å from its site, and is already partly removed. acac is acetylacetonate. Its own record lists a doubt.", "HSE06-D3(BJ)": 0.43, "RPBE": 0.79}, {"member": "fluorinated bixbyite In₂O₃(111), with 3.4 F per nm²", "note": "[In with 2 acac] + Hacac → [In with 3 acac] + HF. With 2 acac, 2 of the surface's own F have gone to new sites, and that state's energy includes this, on which the methods can differ much. With 3 acac, 3 of the surface's own F have gone to new sites, and that state's energy includes this, on which the methods can differ much. acac is acetylacetonate. By a learned potential, the surface with 3 acac on its In atom and 3 F fewer is metastable by about 1.6 eV.", "r²SCAN+rVV10": 0.58, "HSE06-D3(BJ)": 0.5, "rev-vdW-DF2": 0.76, "RPBE": 2.02, "ωB97M-V": 0.43}, {"member": "fluorinated bixbyite Y₂O₃(111), with 3.1 F per nm²", "note": "No reliable value was found."}, {"member": "fluorinated monoclinic HfO₂(-111), with 18.3 F per nm²", "note": "[Hf with 2 acac] + Hacac → [Hf with 3 acac] + HF. It starts from a rebuilt surface, 1.19 eV below the prepared one in r²SCAN+rVV10, in which the Hf atom has already come out onto the surface, 6.3 Å from its site, and has 6 F as neighbours. An O and an F have also traded sites 8 Å from that atom, which gives 0.2 eV of that gain. With 2 acac, 1 of the surface's own O has changed site. That state's energy includes this, on which the methods can differ much. With 3 acac, 1 of the surface's own O has changed site. That state's energy includes this, on which the methods can differ much. With 3 acac, the Hf atom has moved 6.4 Å from its place in the rebuilt surface. acac is acetylacetonate. The whole face can rebuild to a lower form. Its own record lists a doubt.", "r²SCAN+rVV10": 0.01, "HSE06-D3(BJ)": -0.06, "rev-vdW-DF2": 0.11, "RPBE": 1.06, "ωB97M-V": -0.14}, {"member": "fluorinated monoclinic ZrO₂(-111), with 18.0 F per nm²", "note": "[Zr with 2 acac] + Hacac → [Zr with 3 acac] + HF. It starts from a rebuilt surface, 0.85 eV below the prepared one in r²SCAN+rVV10, in which the Zr atom has already come out onto the surface, 6.4 Å from its site, and has 6 F as neighbours. An O and an F have also traded sites 8 Å from that atom, which gives 0.2 eV of that gain. With 2 acac, 1 of the surface's own O has changed site. That state's energy includes this, on which the methods can differ much. With 3 acac, 1 of the surface's own O has changed site. That state's energy includes this, on which the methods can differ much. With 3 acac, the Zr atom has moved 6.5 Å from its place in the rebuilt surface. acac is acetylacetonate. The whole face can rebuild to a lower form. Its own record lists a doubt.", "r²SCAN+rVV10": 0.07, "HSE06-D3(BJ)": -0.02, "rev-vdW-DF2": 0.14, "ωB97M-V": -0.07}, {"member": "fluorinated rutile SnO₂(110), with 9.3 F per nm²", "note": "[Sn with 2 acac] + Hacac → [Sn with 3 acac] + HF. With 2 acac, 2 of the surface's own O have changed site. That state's energy includes this, on which the methods can differ much. With 2 acac, the Sn atom has moved 2.1 Å from its site, and is already partly removed. With 3 acac, 2 of the surface's own O have changed site. That state's energy includes this, on which the methods can differ much. With 3 acac, the Sn atom has moved 6.3 Å from its site, and is already partly removed. acac is acetylacetonate. By a learned potential, the surface with 3 acac on its Sn atom and 3 F fewer is metastable by about 0.4 eV. Its own record lists a doubt.", "r²SCAN+rVV10": 0.4, "HSE06-D3(BJ)": 0.37, "rev-vdW-DF2": 0.44, "RPBE": 1.14, "ωB97M-V": 0.25}, {"member": "fluorinated α-Al₂O₃(0001), with 10.2 F per nm²", "note": "[Al with 2 acac] + Hacac → [Al with 3 acac] + HF. It starts from a rebuilt surface, 0.97 eV below the prepared one in r²SCAN+rVV10, in which the Al atom has moved 5.5 Å and has 3 F and 3 O as neighbours. With 3 acac, 1 of the surface's own F has gone to a new site, and that state's energy includes this, on which the methods can differ much. acac is acetylacetonate. By a learned potential, the surface with 3 acac on its Al atom and 3 F fewer is metastable by about 0.5 eV. Its own record lists a doubt.", "r²SCAN+rVV10": 0.17, "HSE06-D3(BJ)": 0.16, "RPBE": 1.71, "ωB97M-V": -0.07}, {"member": "fluorinated α-Al₂O₃(0001), with 15.3 F per nm²", "note": "[Al with 2 acac] + Hacac → [Al with 3 acac] + HF. With 2 acac, the Al atom has moved 3.1 Å from its site, and is already partly removed. With 3 acac, the Al atom has moved 5.3 Å from its site, and is already partly removed. acac is acetylacetonate. By a learned potential, the surface with 3 acac on its Al atom and 3 F fewer is metastable by about 0.7 eV. Its own record lists a doubt.", "HSE06-D3(BJ)": 0.55, "rev-vdW-DF2": 0.6, "ωB97M-V": 0.43}, {"member": "fluorinated β-Ga₂O₃(010), with 11.6 F per nm²", "note": "No reliable value was found."}, {"member": "α-AlF₃(01-12) at its fivefold site", "note": "[Al with 2 acac] + Hacac → [Al with 3 acac] + HF. With 3 acac, the Al atom has moved 2.3 Å from its site, and is already partly removed. acac is acetylacetonate. By a learned potential, the surface with 3 acac on its Al atom and 3 F fewer is metastable by about 2.1 eV. Its own record lists a doubt.", "r²SCAN+rVV10": 1.33, "HSE06-D3(BJ)": 1.16, "rev-vdW-DF2": 1.18, "RPBE": 1.46, "ωB97M-V": 1.23}, {"member": "α-AlF₃(01-12) at its sixfold site", "note": "[Al with 2 acac] + Hacac → [Al with 3 acac] + HF. acac is acetylacetonate. By a learned potential, the surface with 3 acac on its Al atom and 3 F fewer is metastable by about 1.8 eV. Its own record lists a doubt.", "r²SCAN+rVV10": 0.87, "rev-vdW-DF2": 0.83, "RPBE": 1.19, "ωB97M-V": 0.78}, {"member": "α-AlF₃(01-12) with one added AlF₃ unit", "note": "[Al with 2 acac] + Hacac → [Al with 3 acac] + HF. With 3 acac, the Al atom has moved 2.0 Å from its site. acac is acetylacetonate. By a learned potential, the surface with 3 acac on its Al atom and 3 F fewer is metastable by about 0.8 eV.", "r²SCAN+rVV10": -0.24, "HSE06-D3(BJ)": -0.16, "rev-vdW-DF2": -0.04, "ωB97M-V": -0.43}, {"member": "α-AlF₃(11-20)", "note": "[Al with 2 acac] + Hacac → [Al with 3 acac] + HF. acac is acetylacetonate. By a learned potential, the surface with 3 acac on its Al atom and 3 F fewer is metastable by about 1.5 eV.", "r²SCAN+rVV10": 0.33, "HSE06-D3(BJ)": 0.5, "RPBE": 1.99}, {"member": "β-ZrF₄(-111)", "note": "[Zr with 2 acac] + Hacac → [Zr with 3 acac] + HF. With 2 acac, the Zr atom has moved 3.2 Å from its site, and is already partly removed. With 3 acac, the Zr atom has moved 3.1 Å from its site, and is already partly removed. acac is acetylacetonate.", "r²SCAN+rVV10": 0.08, "HSE06-D3(BJ)": 0.06, "rev-vdW-DF2": 0.16, "RPBE": 1.04, "ωB97M-V": -0.09}, {"member": "β-ZrF₄(100)", "note": "[Zr with 2 acac] + Hacac → [Zr with 3 acac] + HF. acac is acetylacetonate. By a learned potential, the surface with 3 acac on its Zr atom and 3 F fewer is metastable by about 0.6 eV. Its own record lists a doubt.", "r²SCAN+rVV10": 0.28, "HSE06-D3(BJ)": 0.34, "rev-vdW-DF2": 0.48, "RPBE": 1.8, "ωB97M-V": 0.13}, {"member": "β-ZrF₄(100) with one added ZrF₄ unit", "note": "[Zr with 2 acac] + Hacac → [Zr with 3 acac] + HF. It starts from a rebuilt surface, 0.06 eV below the prepared one in r²SCAN+rVV10, in which the Zr atom has 6 F as neighbours. HSE06-D3(BJ), rev-vdW-DF2 and above all RPBE put the prepared surface below the rebuilt one, which shifts their values wherever only one side is rebuilt. With 2 acac, 1 of the surface's own F has gone to a new site, and that state's energy includes this, on which the methods can differ much. acac is acetylacetonate. By a learned potential, the surface with 3 acac on its Zr atom and 3 F fewer is metastable by about 0.3 eV. Its own record lists a doubt.", "r²SCAN+rVV10": -0.22, "HSE06-D3(BJ)": -0.24, "rev-vdW-DF2": -0.03, "RPBE": 1.27, "ωB97M-V": -0.39}]}, {"quantity": "the energy for the atom to leave with its ligands, in eV", "methods_and_checks": ["A model of a step in thermal atomic layer etching. Materials and reagents are varied systematically, so this pair needn't be a known or workable etch. Each value is the energy of its equation's right side less the left, so a large positive one is a very unfavourable step. What isn't in square brackets is a gas. Each gas is the one written molecule, though some would condense or form dimers, as those of Al and Ga do strongly. Plane-wave PAW DFT, with no zero-point terms. Learned potentials proposed the structures, r²SCAN+rVV10 converged them, and any other method is a single point on those. RPBE has no dispersion term, so can put a state that dispersion binds, as it does a large adsorbed molecule, far too high. This sort missed our check against the temperatures at which chlorosilanes and TiCl₄ begin to etch fluoride powders, which tests only an order. Over 17 cases, the energy of an atom's whole removal from one flat face in r²SCAN+rVV10 put 28 of 38 like pairs (74%) in the measured order, where the mark was 75% and chance gives 50%. Those cases rest on seven slabs, and no other ligand or sort of surface was tested. With two or more ligands on the atom, one search alone can miss a far lower form. "], "members": [{"member": "CrF₃(01-12) at its fivefold site", "note": "[Cr with 3 acac] → [vacancy] + Cr(acac)₃. With 3 acac, 1 of the surface's own F has gone to a new site, and that state's energy includes this, on which the methods can differ much. In r²SCAN+rVV10 the vacancy can heal by 1.5 eV. HSE06-D3(BJ) and rev-vdW-DF2 are less sure here. Its own record lists a doubt. ", "r²SCAN+rVV10": 5.29, "HSE06-D3(BJ)": 3.9, "rev-vdW-DF2": 3.9, "RPBE": -1.21}, {"member": "FeF₃(01-12) at its fivefold site", "note": "[Fe with 3 acac] → [vacancy] + Fe(acac)₃. With 3 acac, the Fe atom has moved 6.5 Å from its site, and is already partly removed. In r²SCAN+rVV10 another spin of Fe(acac)₃ lies within 0.3 eV, which the other methods didn't calculate and may prefer. By a learned potential, the surface with 3 acac on its Fe atom and 3 F fewer is metastable by about 1.0 eV. In r²SCAN+rVV10 the vacancy can heal by 0.5 eV. HSE06-D3(BJ) is less sure here. Its own record lists a doubt.", "r²SCAN+rVV10": 3.45, "HSE06-D3(BJ)": 2.72, "rev-vdW-DF2": 2.68}, {"member": "GaF₃(01-12) at its fivefold site", "note": "[Ga with 3 acac] → [vacancy] + Ga(acac)₃. By a learned potential, the surface with 3 acac on its Ga atom and 3 F fewer is metastable by about 2.9 eV. In r²SCAN+rVV10 the vacancy can heal by 1.1 eV.", "r²SCAN+rVV10": 3.5, "HSE06-D3(BJ)": 2.87, "rev-vdW-DF2": 2.54, "RPBE": -1.18, "ωB97M-V": 3.58}, {"member": "GaF₃(01-12) at its sixfold site", "note": "[Ga with 3 acac] → [vacancy] + Ga(acac)₃. With 3 acac, the Ga atom has moved 2.1 Å from its site, and is already partly removed. By a learned potential, the surface with 3 acac on its Ga atom and 3 F fewer is metastable by about 2.1 eV. In r²SCAN+rVV10 the vacancy can heal by 1.0 eV. Its own record lists a doubt.", "r²SCAN+rVV10": 3.97, "HSE06-D3(BJ)": 3.46, "rev-vdW-DF2": 2.86, "RPBE": -0.65, "ωB97M-V": 3.92}, {"member": "GaF₃(01-12) with one added GaF₃ unit", "note": "[Ga with 3 acac] → [vacancy] + Ga(acac)₃.", "r²SCAN+rVV10": 3.5, "HSE06-D3(BJ)": 3.04, "rev-vdW-DF2": 2.62, "RPBE": -0.53, "ωB97M-V": 3.55}, {"member": "HfF₄(-111)", "note": "[Hf with 3 acac] → [vacancy] + HfF(acac)₃. By a learned potential, the surface with 3 acac on its Hf atom and 3 F fewer is metastable by about 0.6 eV. This slab ends otherwise than ZrF₄'s of the same face, with two terminal F on the site for one, so their difference isn't the element's.", "r²SCAN+rVV10": 3.75, "HSE06-D3(BJ)": 3.5, "rev-vdW-DF2": 2.82, "RPBE": -0.82, "ωB97M-V": 3.75}, {"member": "HfF₄(100)", "note": "[Hf with 3 acac] → [vacancy] + HfF(acac)₃. By a learned potential, the surface with 3 acac on its Hf atom and 3 F fewer is metastable by about 0.3 eV. Its own record lists a doubt.", "r²SCAN+rVV10": 4.83, "HSE06-D3(BJ)": 4.36, "rev-vdW-DF2": 3.44, "RPBE": -1.09, "ωB97M-V": 5.02}, {"member": "HfF₄(100) with one added HfF₄ unit", "note": "[Hf with 3 acac] → [vacancy] + HfF(acac)₃. It starts from a rebuilt surface, 0.09 eV below the prepared one in r²SCAN+rVV10, in which the Hf atom has 6 F as neighbours. HSE06-D3(BJ), rev-vdW-DF2 and above all RPBE put the prepared surface below the rebuilt one, which shifts their values wherever only one side is rebuilt. By a learned potential, the surface with 3 acac on its Hf atom and 3 F fewer is metastable by about 0.3 eV. Its own record lists a doubt.", "r²SCAN+rVV10": 3.7, "HSE06-D3(BJ)": 3.44, "rev-vdW-DF2": 2.83, "RPBE": -0.24, "ωB97M-V": 3.87}, {"member": "InF₃(01-12)", "note": "[In with 3 acac] → [vacancy] + In(acac)₃. With 3 acac, 2 of the surface's own F have gone to new sites, and that state's energy includes this, on which the methods can differ much. By a learned potential, the surface with 3 acac on its In atom and 3 F fewer is metastable by about 0.8 eV. Its own record lists a doubt.", "r²SCAN+rVV10": 2.85, "HSE06-D3(BJ)": 2.54, "rev-vdW-DF2": 2.17, "RPBE": -0.99, "ωB97M-V": 2.89}, {"member": "LaF₃(0001)", "note": "[La with 3 acac] → [vacancy] + La(acac)₃. By a learned potential, the surface with 3 acac on its La atom and 3 F fewer is metastable by about 0.9 eV.", "r²SCAN+rVV10": 5.08, "HSE06-D3(BJ)": 4.74, "rev-vdW-DF2": 4.04, "RPBE": -0.85, "ωB97M-V": 5.38}, {"member": "ScF₃(100) at its fivefold site", "note": "[Sc with 3 acac] → [vacancy] + Sc(acac)₃. With 3 acac, the Sc atom has moved 3.4 Å from its site, and is already partly removed. By a learned potential, the surface with 3 acac on its Sc atom and 3 F fewer is metastable by about 2.7 eV. In r²SCAN+rVV10 the vacancy can heal by 0.5 eV. Its own record lists a doubt.", "r²SCAN+rVV10": 3.44, "HSE06-D3(BJ)": 3.55, "rev-vdW-DF2": 2.99, "ωB97M-V": 3.51}, {"member": "ScF₃(100) at its sixfold site", "note": "[Sc with 3 acac] → [vacancy] + Sc(acac)₃. By a learned potential, the surface with 3 acac on its Sc atom and 3 F fewer is metastable by about 1.4 eV. Its own record lists a doubt.", "r²SCAN+rVV10": 3.3, "HSE06-D3(BJ)": 3.64, "rev-vdW-DF2": 2.92, "RPBE": 0.54, "ωB97M-V": 3.45}, {"member": "SnF₄(001)", "note": "[Sn with 3 acac] → [vacancy] + SnF(acac)₃. With 3 acac, the Sn atom has moved 4.6 Å from its site, and is already partly removed. By a learned potential, the surface with 3 acac on its Sn atom and 3 F fewer is metastable by about 0.8 eV. Its own record lists a doubt.", "r²SCAN+rVV10": 4.15, "HSE06-D3(BJ)": 3.98, "rev-vdW-DF2": 3.48, "RPBE": 1.38, "ωB97M-V": 4.1}, {"member": "YF₃(010)", "note": "[Y with 3 acac] → [vacancy] + Y(acac)₃. By a learned potential, the surface with 3 acac on its Y atom and 3 F fewer is metastable by about 0.6 eV.", "r²SCAN+rVV10": 4.75, "HSE06-D3(BJ)": 4.18, "rev-vdW-DF2": 3.61, "RPBE": -1.08, "ωB97M-V": 5.0}, {"member": "YF₃(010) with one added YF₃ unit", "note": "[Y with 3 acac] → [vacancy] + Y(acac)₃.", "r²SCAN+rVV10": 2.58, "HSE06-D3(BJ)": 2.36, "rev-vdW-DF2": 1.86, "ωB97M-V": 2.63}, {"member": "amorphous AlF₃", "note": "No reliable value was found."}, {"member": "amorphous AlOF", "note": "No reliable value was found."}, {"member": "amorphous Al₂O₃ with 7.2 F per nm²", "note": "[Al with 3 acac] → [vacancy] + Al(acac)₃. With 3 acac, the Al atom has moved 2.9 Å from its site. The whole face can rebuild to a lower form. Its own record lists a doubt.", "r²SCAN+rVV10": 2.67, "HSE06-D3(BJ)": 2.69, "rev-vdW-DF2": 2.04, "ωB97M-V": 2.9}, {"member": "amorphous GaF₃", "note": "[Ga with 3 acac] → [vacancy] + Ga(acac)₃. In r²SCAN+rVV10 the vacancy can heal by 0.1 eV. Its own record lists a doubt.", "r²SCAN+rVV10": 2.89, "HSE06-D3(BJ)": 2.58, "rev-vdW-DF2": 2.3, "RPBE": -0.61, "ωB97M-V": 3.01}, {"member": "amorphous HfF₄", "note": "[Hf with 3 acac] → [vacancy] + HfF(acac)₃. With 3 acac, 2 of the surface's own F have gone to new sites, and that state's energy includes this, on which the methods can differ much. By a learned potential, the surface with 3 acac on its Hf atom and 3 F fewer is metastable by about 0.4 eV. Its own record lists a doubt.", "r²SCAN+rVV10": 3.47, "HSE06-D3(BJ)": 3.28, "rev-vdW-DF2": 2.57, "ωB97M-V": 3.75}, {"member": "amorphous HfOF₂", "note": "[Hf with 3 acac] → [vacancy] + HfF(acac)₃. It starts from a rebuilt surface, 0.24 eV below the prepared one in r²SCAN+rVV10, in which the Hf atom has moved 2.1 Å and has 6 F and 1 O as neighbours. With 3 acac, the Hf atom has moved 2.0 Å from its place in the rebuilt surface. By a learned potential, the surface with 3 acac on its Hf atom and 3 F fewer is metastable by about 0.3 eV. Its own record lists a doubt.", "r²SCAN+rVV10": 3.81, "HSE06-D3(BJ)": 3.52, "rev-vdW-DF2": 2.85, "RPBE": -0.96, "ωB97M-V": 4.09}, {"member": "amorphous HfO₂ with 6.7 F per nm²", "note": "[Hf with 3 acac] → [vacancy] + HfF(acac)₃. It starts from a rebuilt surface, 0.21 eV below the prepared one in r²SCAN+rVV10, in which the Hf atom has 5 F and 1 O as neighbours. An O and an F beside that atom have traded sites. With 3 acac, 1 of the surface's own O has changed site. That state's energy includes this, on which the methods can differ much. Around the vacancy, 1 of the surface's own O has changed site. That state's energy includes this, on which the methods can differ much. The whole face can rebuild to a lower form. Its own record lists a doubt.", "r²SCAN+rVV10": 5.12, "HSE06-D3(BJ)": 5.22, "rev-vdW-DF2": 4.17, "ωB97M-V": 5.49}, {"member": "amorphous ZrF₄", "note": "[Zr with 3 acac] → [vacancy] + ZrF(acac)₃. With 3 acac, the Zr atom has moved 2.7 Å from its site. With 3 acac, a ligand is mainly bonded to a neighbouring Zr atom. Its own record lists a doubt.", "r²SCAN+rVV10": 3.62, "HSE06-D3(BJ)": 3.54, "rev-vdW-DF2": 2.99, "ωB97M-V": 3.73}, {"member": "fluorinated anatase TiO₂(101), with 10.3 F per nm²", "note": "[Ti with 3 acac] → [vacancy] + TiF(acac)₃. With 3 acac, 1 of the surface's own O has changed site. That state's energy includes this, on which the methods can differ much. With 3 acac, the Ti atom has moved 2.8 Å from its site, and is already partly removed. Around the vacancy, 1 of the surface's own O has changed site. That state's energy includes this, on which the methods can differ much. Its own record lists a doubt.", "r²SCAN+rVV10": 3.49, "HSE06-D3(BJ)": 3.89, "rev-vdW-DF2": 2.96, "RPBE": 0.22, "ωB97M-V": 3.67}, {"member": "fluorinated bixbyite In₂O₃(111), with 3.4 F per nm²", "note": "[In with 3 acac] → [vacancy] + In(acac)₃. With 3 acac, 3 of the surface's own F have gone to new sites, and that state's energy includes this, on which the methods can differ much. By a learned potential, the surface with 3 acac on its In atom and 3 F fewer is metastable by about 1.6 eV.", "r²SCAN+rVV10": 4.48, "HSE06-D3(BJ)": 4.4, "rev-vdW-DF2": 3.25, "RPBE": -1.11, "ωB97M-V": 4.79}, {"member": "fluorinated bixbyite Y₂O₃(111), with 3.1 F per nm²", "note": "[Y with 3 acac] → [vacancy] + Y(acac)₃. With 3 acac, 1 of the surface's own F has gone to a new site, and that state's energy includes this, on which the methods can differ much. By a learned potential, the surface with 3 acac on its Y atom and 3 F fewer is metastable by about 0.7 eV.", "r²SCAN+rVV10": 6.21, "HSE06-D3(BJ)": 6.36, "rev-vdW-DF2": 5.31, "RPBE": 1.4, "ωB97M-V": 6.57}, {"member": "fluorinated monoclinic HfO₂(-111), with 18.3 F per nm²", "note": "[Hf with 3 acac] → [vacancy] + HfF(acac)₃. It starts from a rebuilt surface, 1.19 eV below the prepared one in r²SCAN+rVV10, in which the Hf atom has already come out onto the surface, 6.3 Å from its site, and has 6 F as neighbours. An O and an F have also traded sites 8 Å from that atom, which gives 0.2 eV of that gain. With 3 acac, 1 of the surface's own O has changed site. That state's energy includes this, on which the methods can differ much. With 3 acac, the Hf atom has moved 6.4 Å from its place in the rebuilt surface. The whole face can rebuild to a lower form. Its own record lists a doubt.", "r²SCAN+rVV10": 4.14, "HSE06-D3(BJ)": 4.19, "rev-vdW-DF2": 3.26, "RPBE": -0.09, "ωB97M-V": 4.32}, {"member": "fluorinated monoclinic ZrO₂(-111), with 18.0 F per nm²", "note": "[Zr with 3 acac] → [vacancy] + ZrF(acac)₃. It starts from a rebuilt surface, 0.85 eV below the prepared one in r²SCAN+rVV10, in which the Zr atom has already come out onto the surface, 6.4 Å from its site, and has 6 F as neighbours. An O and an F have also traded sites 8 Å from that atom, which gives 0.2 eV of that gain. With 3 acac, 1 of the surface's own O has changed site. That state's energy includes this, on which the methods can differ much. With 3 acac, the Zr atom has moved 6.5 Å from its place in the rebuilt surface. The whole face can rebuild to a lower form. Its own record lists a doubt.", "r²SCAN+rVV10": 3.93, "HSE06-D3(BJ)": 4.13, "rev-vdW-DF2": 3.2, "RPBE": -0.1, "ωB97M-V": 4.16}, {"member": "fluorinated rutile SnO₂(110), with 9.3 F per nm²", "note": "[Sn with 3 acac] → [vacancy] + SnF(acac)₃. With 3 acac, 2 of the surface's own O have changed site. That state's energy includes this, on which the methods can differ much. With 3 acac, the Sn atom has moved 6.3 Å from its site, and is already partly removed. By a learned potential, the surface with 3 acac on its Sn atom and 3 F fewer is metastable by about 0.4 eV. Its own record lists a doubt.", "r²SCAN+rVV10": 4.83, "HSE06-D3(BJ)": 4.9, "rev-vdW-DF2": 3.84, "RPBE": 0.63, "ωB97M-V": 5.13}, {"member": "fluorinated α-Al₂O₃(0001), with 10.2 F per nm²", "note": "[Al with 3 acac] → [vacancy] + Al(acac)₃. It starts from a rebuilt surface, 0.97 eV below the prepared one in r²SCAN+rVV10, in which the Al atom has moved 5.5 Å and has 3 F and 3 O as neighbours. With 3 acac, 1 of the surface's own F has gone to a new site, and that state's energy includes this, on which the methods can differ much. By a learned potential, the surface with 3 acac on its Al atom and 3 F fewer is metastable by about 0.5 eV. Its own record lists a doubt.", "r²SCAN+rVV10": 5.01, "HSE06-D3(BJ)": 5.09, "rev-vdW-DF2": 4.37, "RPBE": 0.85, "ωB97M-V": 5.22}, {"member": "fluorinated α-Al₂O₃(0001), with 15.3 F per nm²", "note": "[Al with 3 acac] → [vacancy] + Al(acac)₃. With 3 acac, the Al atom has moved 5.3 Å from its site, and is already partly removed. By a learned potential, the surface with 3 acac on its Al atom and 3 F fewer is metastable by about 0.7 eV. Its own record lists a doubt.", "r²SCAN+rVV10": 1.38, "rev-vdW-DF2": 1.12, "ωB97M-V": 1.54}, {"member": "fluorinated β-Ga₂O₃(010), with 11.6 F per nm²", "note": "No reliable value was found."}, {"member": "α-AlF₃(01-12) at its fivefold site", "note": "[Al with 3 acac] → [vacancy] + Al(acac)₃. With 3 acac, the Al atom has moved 2.3 Å from its site, and is already partly removed. By a learned potential, the surface with 3 acac on its Al atom and 3 F fewer is metastable by about 2.1 eV. In r²SCAN+rVV10 the vacancy can heal by 0.7 eV. Its own record lists a doubt.", "r²SCAN+rVV10": 4.14, "HSE06-D3(BJ)": 3.69, "rev-vdW-DF2": 3.26, "RPBE": -0.14, "ωB97M-V": 4.13}, {"member": "α-AlF₃(01-12) at its sixfold site", "note": "[Al with 3 acac] → [vacancy] + Al(acac)₃. By a learned potential, the surface with 3 acac on its Al atom and 3 F fewer is metastable by about 1.8 eV. In r²SCAN+rVV10 the vacancy can heal by 0.8 eV. Its own record lists a doubt.", "r²SCAN+rVV10": 5.01, "HSE06-D3(BJ)": 4.57, "rev-vdW-DF2": 4.02, "ωB97M-V": 4.98}, {"member": "α-AlF₃(01-12) with one added AlF₃ unit", "note": "[Al with 3 acac] → [vacancy] + Al(acac)₃. With 3 acac, the Al atom has moved 2.0 Å from its site. By a learned potential, the surface with 3 acac on its Al atom and 3 F fewer is metastable by about 0.8 eV.", "r²SCAN+rVV10": 3.91, "HSE06-D3(BJ)": 3.61, "rev-vdW-DF2": 3.21, "RPBE": 0.27, "ωB97M-V": 3.98}, {"member": "α-AlF₃(11-20)", "note": "[Al with 3 acac] → [vacancy] + Al(acac)₃. By a learned potential, the surface with 3 acac on its Al atom and 3 F fewer is metastable by about 1.5 eV. In r²SCAN+rVV10 the vacancy can heal by 0.9 eV.", "r²SCAN+rVV10": 4.61, "HSE06-D3(BJ)": 4.09, "rev-vdW-DF2": 3.61, "RPBE": -0.22, "ωB97M-V": 4.58}, {"member": "β-ZrF₄(-111)", "note": "[Zr with 3 acac] → [vacancy] + ZrF(acac)₃. With 3 acac, the Zr atom has moved 3.1 Å from its site, and is already partly removed.", "r²SCAN+rVV10": 2.85, "HSE06-D3(BJ)": 2.69, "rev-vdW-DF2": 2.2, "ωB97M-V": 2.91}, {"member": "β-ZrF₄(100)", "note": "[Zr with 3 acac] → [vacancy] + ZrF(acac)₃. By a learned potential, the surface with 3 acac on its Zr atom and 3 F fewer is metastable by about 0.6 eV. Its own record lists a doubt.", "r²SCAN+rVV10": 4.46, "HSE06-D3(BJ)": 4.09, "rev-vdW-DF2": 3.18, "RPBE": -1.34, "ωB97M-V": 4.64}, {"member": "β-ZrF₄(100) with one added ZrF₄ unit", "note": "[Zr with 3 acac] → [vacancy] + ZrF(acac)₃. It starts from a rebuilt surface, 0.06 eV below the prepared one in r²SCAN+rVV10, in which the Zr atom has 6 F as neighbours. HSE06-D3(BJ), rev-vdW-DF2 and above all RPBE put the prepared surface below the rebuilt one, which shifts their values wherever only one side is rebuilt. By a learned potential, the surface with 3 acac on its Zr atom and 3 F fewer is metastable by about 0.3 eV. Its own record lists a doubt.", "r²SCAN+rVV10": 3.42, "HSE06-D3(BJ)": 3.25, "rev-vdW-DF2": 2.63, "RPBE": -0.4, "ωB97M-V": 3.58}]}, {"quantity": "the energy of the whole removal from this site, in eV", "methods_and_checks": ["A model of a step in thermal atomic layer etching. Materials and reagents are varied systematically, so this pair needn't be a known or workable etch. Each value is the energy of its equation's right side less the left, so a large positive one is a very unfavourable step. What isn't in square brackets is a gas. Each gas is the one written molecule, though some would condense or form dimers, as those of Al and Ga do strongly. Plane-wave PAW DFT, with no zero-point terms. Learned potentials proposed the structures, r²SCAN+rVV10 converged them, and any other method is a single point on those. RPBE has no dispersion term, so can put a state that dispersion binds, as it does a large adsorbed molecule, far too high. This sort missed our check against the temperatures at which chlorosilanes and TiCl₄ begin to etch fluoride powders, which tests only an order. Over 17 cases, the energy of an atom's whole removal from one flat face in r²SCAN+rVV10 put 28 of 38 like pairs (74%) in the measured order, where the mark was 75% and chance gives 50%. Those cases rest on seven slabs, and no other ligand or sort of surface was tested. With two or more ligands on the atom, one search alone can miss a far lower form. "], "members": [{"member": "CrF₃(01-12) at its fivefold site", "note": "[surface] + 3 Hacac → [vacancy] + Cr(acac)₃ + 3 HF. In r²SCAN+rVV10 the vacancy can heal by 1.5 eV. HSE06-D3(BJ) and rev-vdW-DF2 are less sure here. Its own record lists a doubt. ", "r²SCAN+rVV10": 3.76, "HSE06-D3(BJ)": 3.62, "rev-vdW-DF2": 2.91, "RPBE": 2.02}, {"member": "FeF₃(01-12) at its fivefold site", "note": "[surface] + 3 Hacac → [vacancy] + Fe(acac)₃ + 3 HF. In r²SCAN+rVV10 another spin of Fe(acac)₃ lies within 0.3 eV, which the other methods didn't calculate and may prefer. In r²SCAN+rVV10 the vacancy can heal by 0.5 eV. HSE06-D3(BJ) is less sure here. Its own record lists a doubt.", "r²SCAN+rVV10": 3.62, "HSE06-D3(BJ)": 3.22, "rev-vdW-DF2": 3.0, "RPBE": 2.38, "ωB97M-V": 3.48}, {"member": "GaF₃(01-12) at its fivefold site", "note": "[surface] + 3 Hacac → [vacancy] + Ga(acac)₃ + 3 HF. In r²SCAN+rVV10 the vacancy can heal by 1.1 eV.", "r²SCAN+rVV10": 3.48, "HSE06-D3(BJ)": 3.07, "rev-vdW-DF2": 2.83, "RPBE": 2.12, "ωB97M-V": 3.17}, {"member": "GaF₃(01-12) at its sixfold site", "note": "[surface] + 3 Hacac → [vacancy] + Ga(acac)₃ + 3 HF. In r²SCAN+rVV10 the vacancy can heal by 1.0 eV. Its own record lists a doubt.", "r²SCAN+rVV10": 3.39, "HSE06-D3(BJ)": 2.95, "rev-vdW-DF2": 2.72, "RPBE": 1.9, "ωB97M-V": 3.01}, {"member": "GaF₃(01-12) with one added GaF₃ unit", "note": "[surface] + 3 Hacac → [vacancy] + Ga(acac)₃ + 3 HF.", "r²SCAN+rVV10": 1.72, "HSE06-D3(BJ)": 1.33, "rev-vdW-DF2": 1.26, "RPBE": 0.78, "ωB97M-V": 1.43}, {"member": "HfF₄(-111)", "note": "[surface] + 3 Hacac → [vacancy] + HfF(acac)₃ + 3 HF. This slab ends otherwise than ZrF₄'s of the same face, with two terminal F on the site for one, so their difference isn't the element's.", "r²SCAN+rVV10": 2.65, "HSE06-D3(BJ)": 2.55, "rev-vdW-DF2": 2.36, "RPBE": 2.14, "ωB97M-V": 2.39}, {"member": "HfF₄(100)", "note": "[surface] + 3 Hacac → [vacancy] + HfF(acac)₃ + 3 HF. Its own record lists a doubt.", "r²SCAN+rVV10": 3.33, "HSE06-D3(BJ)": 2.99, "RPBE": 1.78, "ωB97M-V": 3.12}, {"member": "HfF₄(100) with one added HfF₄ unit", "note": "[surface] + 3 Hacac → [vacancy] + HfF(acac)₃ + 3 HF. It starts from a rebuilt surface, 0.09 eV below the prepared one in r²SCAN+rVV10, in which the Hf atom has 6 F as neighbours. HSE06-D3(BJ), rev-vdW-DF2 and above all RPBE put the prepared surface below the rebuilt one, which shifts their values wherever only one side is rebuilt. Its own record lists a doubt.", "r²SCAN+rVV10": 1.9, "HSE06-D3(BJ)": 1.37, "rev-vdW-DF2": 1.28, "ωB97M-V": 1.71}, {"member": "InF₃(01-12)", "note": "[surface] + 3 Hacac → [vacancy] + In(acac)₃ + 3 HF. Its own record lists a doubt.", "r²SCAN+rVV10": 3.17, "HSE06-D3(BJ)": 2.8, "rev-vdW-DF2": 2.58, "RPBE": 1.84, "ωB97M-V": 2.87}, {"member": "LaF₃(0001)", "note": "[surface] + 3 Hacac → [vacancy] + La(acac)₃ + 3 HF.", "r²SCAN+rVV10": 5.66, "HSE06-D3(BJ)": 5.06, "rev-vdW-DF2": 4.88, "RPBE": 3.02, "ωB97M-V": 5.52}, {"member": "ScF₃(100) at its fivefold site", "note": "[surface] + 3 Hacac → [vacancy] + Sc(acac)₃ + 3 HF. In r²SCAN+rVV10 the vacancy can heal by 0.5 eV. Its own record lists a doubt.", "r²SCAN+rVV10": 3.76, "HSE06-D3(BJ)": 4.2, "rev-vdW-DF2": 3.8, "RPBE": 4.18, "ωB97M-V": 3.58}, {"member": "ScF₃(100) at its sixfold site", "note": "[surface] + 3 Hacac → [vacancy] + Sc(acac)₃ + 3 HF. Its own record lists a doubt.", "r²SCAN+rVV10": 3.29, "HSE06-D3(BJ)": 3.74, "rev-vdW-DF2": 3.37, "RPBE": 3.81, "ωB97M-V": 3.08}, {"member": "SnF₄(001)", "note": "[surface] + 3 Hacac → [vacancy] + SnF(acac)₃ + 3 HF. Its own record lists a doubt.", "r²SCAN+rVV10": 4.2, "HSE06-D3(BJ)": 3.86, "rev-vdW-DF2": 3.25, "RPBE": 2.32, "ωB97M-V": 3.85}, {"member": "YF₃(010)", "note": "[surface] + 3 Hacac → [vacancy] + Y(acac)₃ + 3 HF.", "r²SCAN+rVV10": 5.18, "HSE06-D3(BJ)": 4.52, "rev-vdW-DF2": 4.48, "RPBE": 2.89, "ωB97M-V": 5.03}, {"member": "YF₃(010) with one added YF₃ unit", "note": "[surface] + 3 Hacac → [vacancy] + Y(acac)₃ + 3 HF.", "r²SCAN+rVV10": 2.11, "HSE06-D3(BJ)": 1.88, "rev-vdW-DF2": 1.87, "RPBE": 1.29, "ωB97M-V": 1.79}, {"member": "amorphous AlF₃", "note": "[surface] + 3 Hacac → [vacancy] + Al(acac)₃ + 3 HF. Its own record lists a doubt.", "r²SCAN+rVV10": 3.18, "HSE06-D3(BJ)": 2.76, "rev-vdW-DF2": 2.78, "RPBE": 2.22, "ωB97M-V": 2.86}, {"member": "amorphous AlOF", "note": "[surface] + 3 Hacac → [vacancy] + Al(acac)₃ + 3 HF. It starts from a rebuilt surface, 0.21 eV below the prepared one in r²SCAN+rVV10, in which the Al atom has 4 F and 2 O as neighbours. An O and an F have also traded sites about 5 Å from that atom, which gives 0.05 eV of that gain. Around the vacancy, 1 of the surface's own O has changed site. That state's energy includes this, on which the methods can differ much. In r²SCAN+rVV10 the vacancy can heal by 0.8 eV. Its own record lists a doubt.", "r²SCAN+rVV10": 4.35, "HSE06-D3(BJ)": 4.06, "rev-vdW-DF2": 3.69, "RPBE": 2.59, "ωB97M-V": 4.07}, {"member": "amorphous Al₂O₃ with 7.2 F per nm²", "note": "[surface] + 3 Hacac → [vacancy] + Al(acac)₃ + 3 HF. The whole face can rebuild to a lower form. Its own record lists a doubt.", "r²SCAN+rVV10": 2.11, "HSE06-D3(BJ)": 2.04, "rev-vdW-DF2": 1.86, "RPBE": 1.55, "ωB97M-V": 1.82}, {"member": "amorphous GaF₃", "note": "[surface] + 3 Hacac → [vacancy] + Ga(acac)₃ + 3 HF. In r²SCAN+rVV10 the vacancy can heal by 0.1 eV. Its own record lists a doubt.", "r²SCAN+rVV10": 1.82, "rev-vdW-DF2": 1.55, "RPBE": 1.52, "ωB97M-V": 1.61}, {"member": "amorphous HfF₄", "note": "[surface] + 3 Hacac → [vacancy] + HfF(acac)₃ + 3 HF. Its own record lists a doubt.", "r²SCAN+rVV10": 2.68, "HSE06-D3(BJ)": 2.48, "RPBE": 1.69, "ωB97M-V": 2.49}, {"member": "amorphous HfOF₂", "note": "[surface] + 3 Hacac → [vacancy] + HfF(acac)₃ + 3 HF. It starts from a rebuilt surface, 0.24 eV below the prepared one in r²SCAN+rVV10, in which the Hf atom has moved 2.1 Å and has 6 F and 1 O as neighbours. Its own record lists a doubt.", "r²SCAN+rVV10": 2.88, "rev-vdW-DF2": 2.26, "ωB97M-V": 2.72}, {"member": "amorphous HfO₂ with 6.7 F per nm²", "note": "[surface] + 3 Hacac → [vacancy] + HfF(acac)₃ + 3 HF. It starts from a rebuilt surface, 0.21 eV below the prepared one in r²SCAN+rVV10, in which the Hf atom has 5 F and 1 O as neighbours. An O and an F beside that atom have traded sites. Around the vacancy, 1 of the surface's own O has changed site. That state's energy includes this, on which the methods can differ much. The whole face can rebuild to a lower form. Its own record lists a doubt.", "r²SCAN+rVV10": 4.21, "HSE06-D3(BJ)": 4.03, "rev-vdW-DF2": 3.64, "RPBE": 2.95, "ωB97M-V": 4.1}, {"member": "amorphous ZrF₄", "note": "[surface] + 3 Hacac → [vacancy] + ZrF(acac)₃ + 3 HF. Its own record lists a doubt.", "r²SCAN+rVV10": 2.77, "HSE06-D3(BJ)": 2.59, "rev-vdW-DF2": 2.49, "ωB97M-V": 2.56}, {"member": "fluorinated anatase TiO₂(101), with 10.3 F per nm²", "note": "[surface] + 3 Hacac → [vacancy] + TiF(acac)₃ + 3 HF. Around the vacancy, 1 of the surface's own O has changed site. That state's energy includes this, on which the methods can differ much. Its own record lists a doubt.", "r²SCAN+rVV10": 4.24, "HSE06-D3(BJ)": 4.41, "rev-vdW-DF2": 3.76, "RPBE": 3.12, "ωB97M-V": 4.18}, {"member": "fluorinated bixbyite In₂O₃(111), with 3.4 F per nm²", "note": "[surface] + 3 Hacac → [vacancy] + In(acac)₃ + 3 HF.", "r²SCAN+rVV10": 4.96, "HSE06-D3(BJ)": 4.56, "rev-vdW-DF2": 4.27, "RPBE": 3.23, "ωB97M-V": 4.87}, {"member": "fluorinated bixbyite Y₂O₃(111), with 3.1 F per nm²", "note": "[surface] + 3 Hacac → [vacancy] + Y(acac)₃ + 3 HF.", "r²SCAN+rVV10": 7.19, "HSE06-D3(BJ)": 6.86, "rev-vdW-DF2": 6.54, "RPBE": 5.21, "ωB97M-V": 7.21}, {"member": "fluorinated monoclinic HfO₂(-111), with 18.3 F per nm²", "note": "[surface] + 3 Hacac → [vacancy] + HfF(acac)₃ + 3 HF. It starts from a rebuilt surface, 1.19 eV below the prepared one in r²SCAN+rVV10, in which the Hf atom has already come out onto the surface, 6.3 Å from its site, and has 6 F as neighbours. An O and an F have also traded sites 8 Å from that atom, which gives 0.2 eV of that gain. The whole face can rebuild to a lower form. Its own record lists a doubt.", "r²SCAN+rVV10": 2.46, "HSE06-D3(BJ)": 2.35, "rev-vdW-DF2": 2.2, "RPBE": 2.0, "ωB97M-V": 2.3}, {"member": "fluorinated monoclinic ZrO₂(-111), with 18.0 F per nm²", "note": "[surface] + 3 Hacac → [vacancy] + ZrF(acac)₃ + 3 HF. It starts from a rebuilt surface, 0.85 eV below the prepared one in r²SCAN+rVV10, in which the Zr atom has already come out onto the surface, 6.4 Å from its site, and has 6 F as neighbours. An O and an F have also traded sites 8 Å from that atom, which gives 0.2 eV of that gain. The whole face can rebuild to a lower form. Its own record lists a doubt.", "r²SCAN+rVV10": 2.45, "HSE06-D3(BJ)": 2.33, "rev-vdW-DF2": 2.19, "RPBE": 1.95, "ωB97M-V": 2.29}, {"member": "fluorinated rutile SnO₂(110), with 9.3 F per nm²", "note": "[surface] + 3 Hacac → [vacancy] + SnF(acac)₃ + 3 HF. Its own record lists a doubt.", "r²SCAN+rVV10": 5.6, "HSE06-D3(BJ)": 5.55, "rev-vdW-DF2": 4.66, "RPBE": 3.53, "ωB97M-V": 5.54}, {"member": "fluorinated α-Al₂O₃(0001), with 10.2 F per nm²", "note": "[surface] + 3 Hacac → [vacancy] + Al(acac)₃ + 3 HF. It starts from a rebuilt surface, 0.97 eV below the prepared one in r²SCAN+rVV10, in which the Al atom has moved 5.5 Å and has 3 F and 3 O as neighbours. Its own record lists a doubt.", "r²SCAN+rVV10": 3.24, "HSE06-D3(BJ)": 3.12, "rev-vdW-DF2": 2.99, "RPBE": 2.65, "ωB97M-V": 2.96}, {"member": "fluorinated α-Al₂O₃(0001), with 15.3 F per nm²", "note": "[surface] + 3 Hacac → [vacancy] + Al(acac)₃ + 3 HF. Its own record lists a doubt.", "r²SCAN+rVV10": 3.64, "HSE06-D3(BJ)": 3.43, "rev-vdW-DF2": 3.11, "ωB97M-V": 3.33}, {"member": "fluorinated β-Ga₂O₃(010), with 11.6 F per nm²", "note": "[surface] + 3 Hacac → [vacancy] + Ga(acac)₃ + 3 HF. In r²SCAN+rVV10 the vacancy can heal by 1.2 eV. The whole face can rebuild to a lower form. Its own record lists a doubt.", "r²SCAN+rVV10": 3.69, "HSE06-D3(BJ)": 3.19, "rev-vdW-DF2": 3.08, "RPBE": 2.05, "ωB97M-V": 3.53}, {"member": "α-AlF₃(01-12) at its fivefold site", "note": "[surface] + 3 Hacac → [vacancy] + Al(acac)₃ + 3 HF. In r²SCAN+rVV10 the vacancy can heal by 0.7 eV. Its own record lists a doubt.", "r²SCAN+rVV10": 4.48, "HSE06-D3(BJ)": 4.06, "rev-vdW-DF2": 3.86, "RPBE": 3.03, "ωB97M-V": 4.12}, {"member": "α-AlF₃(01-12) at its sixfold site", "note": "[surface] + 3 Hacac → [vacancy] + Al(acac)₃ + 3 HF. In r²SCAN+rVV10 the vacancy can heal by 0.8 eV. Its own record lists a doubt.", "r²SCAN+rVV10": 4.54, "HSE06-D3(BJ)": 4.13, "rev-vdW-DF2": 3.91, "RPBE": 3.11, "ωB97M-V": 4.18}, {"member": "α-AlF₃(01-12) with one added AlF₃ unit", "note": "[surface] + 3 Hacac → [vacancy] + Al(acac)₃ + 3 HF.", "r²SCAN+rVV10": 2.3, "HSE06-D3(BJ)": 2.02, "rev-vdW-DF2": 1.95, "RPBE": 1.61, "ωB97M-V": 1.98}, {"member": "α-AlF₃(11-20)", "note": "[surface] + 3 Hacac → [vacancy] + Al(acac)₃ + 3 HF. In r²SCAN+rVV10 the vacancy can heal by 0.9 eV.", "r²SCAN+rVV10": 3.06, "HSE06-D3(BJ)": 2.74, "rev-vdW-DF2": 2.62, "RPBE": 2.03, "ωB97M-V": 2.72}, {"member": "β-ZrF₄(-111)", "note": "[surface] + 3 Hacac → [vacancy] + ZrF(acac)₃ + 3 HF.", "r²SCAN+rVV10": 2.54, "HSE06-D3(BJ)": 2.28, "rev-vdW-DF2": 2.12, "RPBE": 1.59, "ωB97M-V": 2.33}, {"member": "β-ZrF₄(100)", "note": "[surface] + 3 Hacac → [vacancy] + ZrF(acac)₃ + 3 HF. Its own record lists a doubt.", "r²SCAN+rVV10": 3.25, "HSE06-D3(BJ)": 2.96, "rev-vdW-DF2": 2.66, "RPBE": 1.71, "ωB97M-V": 3.07}, {"member": "β-ZrF₄(100) with one added ZrF₄ unit", "note": "[surface] + 3 Hacac → [vacancy] + ZrF(acac)₃ + 3 HF. It starts from a rebuilt surface, 0.06 eV below the prepared one in r²SCAN+rVV10, in which the Zr atom has 6 F as neighbours. HSE06-D3(BJ), rev-vdW-DF2 and above all RPBE put the prepared surface below the rebuilt one, which shifts their values wherever only one side is rebuilt. Its own record lists a doubt.", "r²SCAN+rVV10": 1.9, "HSE06-D3(BJ)": 1.4, "rev-vdW-DF2": 1.31, "ωB97M-V": 1.7}]}, {"quantity": "the energy of the whole removal from the bulk crystal, in eV", "methods_and_checks": ["A model of a step in thermal atomic layer etching. Materials and reagents are varied systematically, so this pair needn't be a known or workable etch. Each value is the energy of its equation's right side less the left, so a large positive one is a very unfavourable step. What isn't in square brackets is a gas. Each gas is the one written molecule, though some would condense or form dimers, as those of Al and Ga do strongly. Plane-wave PAW DFT, with no zero-point terms. Learned potentials proposed the structures, r²SCAN+rVV10 converged them, and any other method is a single point on those. RPBE has no dispersion term, so can put a state that dispersion binds, as it does a large adsorbed molecule, far too high. This sort missed our check against the temperatures at which chlorosilanes and TiCl₄ begin to etch fluoride powders, which tests only an order. Over 17 cases, the energy of an atom's whole removal from one flat face in r²SCAN+rVV10 put 28 of 38 like pairs (74%) in the measured order, where the mark was 75% and chance gives 50%. Those cases rest on seven slabs, and no other ligand or sort of surface was tested. With two or more ligands on the atom, one search alone can miss a far lower form. "], "members": [{"member": "CrF₃(01-12) at its fivefold site", "note": "[Cr's share of the crystal] + 3 Hacac → Cr(acac)₃ + 3 HF. It doesn't depend on the face. HSE06-D3(BJ) is less sure here. Its own record lists a doubt.", "r²SCAN+rVV10": 1.27, "HSE06-D3(BJ)": 1.12, "rev-vdW-DF2": 0.81, "RPBE": 0.5, "ωB97M-V": 1.21}, {"member": "FeF₃(01-12) at its fivefold site", "note": "[Fe's share of the crystal] + 3 Hacac → Fe(acac)₃ + 3 HF. In r²SCAN+rVV10 another spin of Fe(acac)₃ lies within 0.3 eV, which the other methods didn't calculate and may prefer. It doesn't depend on the face. HSE06-D3(BJ) is less sure here. Its own record lists a doubt.", "r²SCAN+rVV10": 1.69, "HSE06-D3(BJ)": 1.45, "rev-vdW-DF2": 1.35, "RPBE": 1.08, "ωB97M-V": 1.53}, {"member": "GaF₃(01-12) at its fivefold site", "note": "[Ga's share of the crystal] + 3 Hacac → Ga(acac)₃ + 3 HF. It doesn't depend on the face.", "r²SCAN+rVV10": 1.65, "HSE06-D3(BJ)": 1.37, "rev-vdW-DF2": 1.32, "RPBE": 0.98, "ωB97M-V": 1.38}, {"member": "GaF₃(01-12) at its sixfold site", "note": "[Ga's share of the crystal] + 3 Hacac → Ga(acac)₃ + 3 HF. It doesn't depend on the face. Its own record lists a doubt.", "r²SCAN+rVV10": 1.65, "HSE06-D3(BJ)": 1.37, "rev-vdW-DF2": 1.32, "RPBE": 0.98, "ωB97M-V": 1.38}, {"member": "GaF₃(01-12) with one added GaF₃ unit", "note": "[Ga's share of the crystal] + 3 Hacac → Ga(acac)₃ + 3 HF. It doesn't depend on the face.", "r²SCAN+rVV10": 1.65, "HSE06-D3(BJ)": 1.37, "rev-vdW-DF2": 1.32, "RPBE": 0.98, "ωB97M-V": 1.38}, {"member": "HfF₄(-111)", "note": "[Hf's share of the crystal] + 3 Hacac → HfF(acac)₃ + 3 HF. It doesn't depend on the face.", "r²SCAN+rVV10": 2.41, "HSE06-D3(BJ)": 2.14, "rev-vdW-DF2": 1.99, "RPBE": 1.46, "ωB97M-V": 2.21}, {"member": "HfF₄(100)", "note": "[Hf's share of the crystal] + 3 Hacac → HfF(acac)₃ + 3 HF. It doesn't depend on the face. Its own record lists a doubt.", "r²SCAN+rVV10": 2.41, "HSE06-D3(BJ)": 2.14, "rev-vdW-DF2": 1.99, "RPBE": 1.46, "ωB97M-V": 2.21}, {"member": "HfF₄(100) with one added HfF₄ unit", "note": "[Hf's share of the crystal] + 3 Hacac → HfF(acac)₃ + 3 HF. It doesn't depend on the face. Its own record lists a doubt.", "r²SCAN+rVV10": 2.41, "HSE06-D3(BJ)": 2.14, "rev-vdW-DF2": 1.99, "RPBE": 1.46, "ωB97M-V": 2.21}, {"member": "InF₃(01-12)", "note": "[In's share of the crystal] + 3 Hacac → In(acac)₃ + 3 HF. It doesn't depend on the face. Its own record lists a doubt.", "r²SCAN+rVV10": 1.98, "HSE06-D3(BJ)": 1.72, "RPBE": 1.3, "ωB97M-V": 1.7}, {"member": "LaF₃(0001)", "note": "[La's share of the crystal] + 3 Hacac → La(acac)₃ + 3 HF. It doesn't depend on the face.", "r²SCAN+rVV10": 3.93, "HSE06-D3(BJ)": 3.59, "rev-vdW-DF2": 3.49, "RPBE": 2.36, "ωB97M-V": 3.75}, {"member": "ScF₃(100) at its fivefold site", "note": "[Sc's share of the crystal] + 3 Hacac → Sc(acac)₃ + 3 HF. It doesn't depend on the face. Its own record lists a doubt.", "r²SCAN+rVV10": 2.48, "HSE06-D3(BJ)": 2.37, "rev-vdW-DF2": 2.29, "RPBE": 2.09, "ωB97M-V": 2.28}, {"member": "ScF₃(100) at its sixfold site", "note": "[Sc's share of the crystal] + 3 Hacac → Sc(acac)₃ + 3 HF. It doesn't depend on the face. Its own record lists a doubt.", "r²SCAN+rVV10": 2.48, "HSE06-D3(BJ)": 2.37, "rev-vdW-DF2": 2.29, "RPBE": 2.09, "ωB97M-V": 2.28}, {"member": "SnF₄(001)", "note": "[Sn's share of the crystal] + 3 Hacac → SnF(acac)₃ + 3 HF. It doesn't depend on the face. Its own record lists a doubt.", "r²SCAN+rVV10": 1.77, "HSE06-D3(BJ)": 1.56, "rev-vdW-DF2": 1.43, "RPBE": 1.15}, {"member": "YF₃(010)", "note": "[Y's share of the crystal] + 3 Hacac → Y(acac)₃ + 3 HF. It doesn't depend on the face.", "r²SCAN+rVV10": 3.43, "HSE06-D3(BJ)": 3.05, "rev-vdW-DF2": 3.0, "RPBE": 1.99, "ωB97M-V": 3.19}, {"member": "YF₃(010) with one added YF₃ unit", "note": "[Y's share of the crystal] + 3 Hacac → Y(acac)₃ + 3 HF. It doesn't depend on the face.", "r²SCAN+rVV10": 3.43, "HSE06-D3(BJ)": 3.05, "rev-vdW-DF2": 3.0, "RPBE": 1.99, "ωB97M-V": 3.19}, {"member": "α-AlF₃(01-12) at its fivefold site", "note": "[Al's share of the crystal] + 3 Hacac → Al(acac)₃ + 3 HF. It doesn't depend on the face. Its own record lists a doubt.", "r²SCAN+rVV10": 2.22, "HSE06-D3(BJ)": 1.96, "rev-vdW-DF2": 1.93, "RPBE": 1.61, "ωB97M-V": 1.91}, {"member": "α-AlF₃(01-12) at its sixfold site", "note": "[Al's share of the crystal] + 3 Hacac → Al(acac)₃ + 3 HF. It doesn't depend on the face. Its own record lists a doubt.", "r²SCAN+rVV10": 2.22, "HSE06-D3(BJ)": 1.96, "rev-vdW-DF2": 1.93, "RPBE": 1.61, "ωB97M-V": 1.91}, {"member": "α-AlF₃(01-12) with one added AlF₃ unit", "note": "[Al's share of the crystal] + 3 Hacac → Al(acac)₃ + 3 HF. It doesn't depend on the face.", "r²SCAN+rVV10": 2.22, "HSE06-D3(BJ)": 1.96, "rev-vdW-DF2": 1.93, "RPBE": 1.61, "ωB97M-V": 1.91}, {"member": "α-AlF₃(11-20)", "note": "[Al's share of the crystal] + 3 Hacac → Al(acac)₃ + 3 HF. It doesn't depend on the face.", "r²SCAN+rVV10": 2.22, "HSE06-D3(BJ)": 1.96, "rev-vdW-DF2": 1.93, "RPBE": 1.61, "ωB97M-V": 1.91}, {"member": "β-ZrF₄(-111)", "note": "[Zr's share of the crystal] + 3 Hacac → ZrF(acac)₃ + 3 HF. It doesn't depend on the face.", "r²SCAN+rVV10": 2.39, "HSE06-D3(BJ)": 2.15, "rev-vdW-DF2": 1.99, "ωB97M-V": 2.2}, {"member": "β-ZrF₄(100)", "note": "[Zr's share of the crystal] + 3 Hacac → ZrF(acac)₃ + 3 HF. It doesn't depend on the face. Its own record lists a doubt.", "r²SCAN+rVV10": 2.39, "HSE06-D3(BJ)": 2.15, "rev-vdW-DF2": 1.99, "ωB97M-V": 2.2}, {"member": "β-ZrF₄(100) with one added ZrF₄ unit", "note": "[Zr's share of the crystal] + 3 Hacac → ZrF(acac)₃ + 3 HF. It doesn't depend on the face. Its own record lists a doubt.", "r²SCAN+rVV10": 2.39, "HSE06-D3(BJ)": 2.15, "rev-vdW-DF2": 1.99, "ωB97M-V": 2.2}]}, {"quantity": "the energy to take up the last ligand from another reagent, in eV", "methods_and_checks": ["A model of a step in thermal atomic layer etching. Materials and reagents are varied systematically, so this pair needn't be a known or workable etch. Each value is the energy of its equation's right side less the left, so a large positive one is a very unfavourable step. What isn't in square brackets is a gas. Each gas is the one written molecule, though some would condense or form dimers, as those of Al and Ga do strongly. Plane-wave PAW DFT, with no zero-point terms. Learned potentials proposed the structures, r²SCAN+rVV10 converged them, and any other method is a single point on those. RPBE has no dispersion term, so can put a state that dispersion binds, as it does a large adsorbed molecule, far too high. This sort missed our check against the temperatures at which chlorosilanes and TiCl₄ begin to etch fluoride powders, which tests only an order. Over 17 cases, the energy of an atom's whole removal from one flat face in r²SCAN+rVV10 put 28 of 38 like pairs (74%) in the measured order, where the mark was 75% and chance gives 50%. Those cases rest on seven slabs, and no other ligand or sort of surface was tested. With two or more ligands on the atom, one search alone can miss a far lower form. "], "members": [{"member": "CrF₃(01-12) at its fivefold site", "note": "[Cr with 2 acac] + Sn(acac)₂ → [Cr with 3 acac] + SnF(acac). With 2 acac, 1 of the surface's own F has gone to a new site, and that state's energy includes this, on which the methods can differ much. With 3 acac, 1 of the surface's own F has gone to a new site, and that state's energy includes this, on which the methods can differ much. By a learned potential, the surface with 2 acac on its Cr atom and 2 F fewer is metastable by about 1.2 eV. HSE06-D3(BJ) and rev-vdW-DF2 are less sure here. Its own record lists a doubt.", "r²SCAN+rVV10": 0.32, "HSE06-D3(BJ)": 0.92, "rev-vdW-DF2": 0.41}, {"member": "FeF₃(01-12) at its fivefold site", "note": "[Fe with 2 acac] + Sn(acac)₂ → [Fe with 3 acac] + SnF(acac). With 3 acac, the Fe atom has moved 6.5 Å from its site, and is already partly removed. By a learned potential, the surface with 2 acac on its Fe atom and 2 F fewer is metastable by about 1.1 eV. HSE06-D3(BJ) is less sure here. Its own record lists a doubt.", "r²SCAN+rVV10": 0.83, "HSE06-D3(BJ)": 0.66}, {"member": "GaF₃(01-12) at its fivefold site", "note": "[Ga with 2 acac] + Sn(acac)₂ → [Ga with 3 acac] + SnF(acac). By a learned potential, the surface with 3 acac on its Ga atom and 3 F fewer is metastable by about 2.9 eV.", "r²SCAN+rVV10": 0.89, "HSE06-D3(BJ)": 0.84, "rev-vdW-DF2": 0.67, "RPBE": 1.01, "ωB97M-V": 0.83}, {"member": "GaF₃(01-12) at its sixfold site", "note": "[Ga with 2 acac] + Sn(acac)₂ → [Ga with 3 acac] + SnF(acac). With 3 acac, the Ga atom has moved 2.1 Å from its site, and is already partly removed. By a learned potential, the surface with 3 acac on its Ga atom and 3 F fewer is metastable by about 2.1 eV. Its own record lists a doubt.", "r²SCAN+rVV10": 0.89, "HSE06-D3(BJ)": 0.67, "rev-vdW-DF2": 0.8, "RPBE": 0.81, "ωB97M-V": 0.85}, {"member": "GaF₃(01-12) with one added GaF₃ unit", "note": "[Ga with 2 acac] + Sn(acac)₂ → [Ga with 3 acac] + SnF(acac).", "r²SCAN+rVV10": -0.35, "HSE06-D3(BJ)": -0.21, "rev-vdW-DF2": -0.11, "RPBE": 0.92, "ωB97M-V": -0.41}, {"member": "HfF₄(-111)", "note": "[Hf with 2 acac] + Sn(acac)₂ → [Hf with 3 acac] + SnF(acac). By a learned potential, the surface with 3 acac on its Hf atom and 3 F fewer is metastable by about 0.6 eV. This slab ends otherwise than ZrF₄'s of the same face, with two terminal F on the site for one, so their difference isn't the element's.", "r²SCAN+rVV10": 0.0, "rev-vdW-DF2": 0.26, "RPBE": 1.74, "ωB97M-V": 0.01}, {"member": "HfF₄(100)", "note": "[Hf with 2 acac] + Sn(acac)₂ → [Hf with 3 acac] + SnF(acac). By a learned potential, the surface with 3 acac on its Hf atom and 3 F fewer is metastable by about 0.3 eV. Its own record lists a doubt.", "r²SCAN+rVV10": 0.03, "HSE06-D3(BJ)": 0.09, "rev-vdW-DF2": 0.21, "RPBE": 1.24, "ωB97M-V": -0.06}, {"member": "HfF₄(100) with one added HfF₄ unit", "note": "[Hf with 2 acac] + Sn(acac)₂ → [Hf with 3 acac] + SnF(acac). It starts from a rebuilt surface, 0.09 eV below the prepared one in r²SCAN+rVV10, in which the Hf atom has 6 F as neighbours. HSE06-D3(BJ), rev-vdW-DF2 and above all RPBE put the prepared surface below the rebuilt one, which shifts their values wherever only one side is rebuilt. With 2 acac, 1 of the surface's own F has gone to a new site, and that state's energy includes this, on which the methods can differ much. By a learned potential, the surface with 3 acac on its Hf atom and 3 F fewer is metastable by about 0.3 eV. Its own record lists a doubt.", "r²SCAN+rVV10": -0.54, "HSE06-D3(BJ)": -0.53, "rev-vdW-DF2": -0.35, "RPBE": 0.66, "ωB97M-V": -0.63}, {"member": "InF₃(01-12)", "note": "[In with 2 acac] + Sn(acac)₂ → [In with 3 acac] + SnF(acac). With 2 acac, 1 of the surface's own F has gone to a new site, and that state's energy includes this, on which the methods can differ much. With 3 acac, 2 of the surface's own F have gone to new sites, and that state's energy includes this, on which the methods can differ much. By a learned potential, the surface with 3 acac on its In atom and 3 F fewer is metastable by about 0.8 eV. Its own record lists a doubt.", "r²SCAN+rVV10": 0.42, "HSE06-D3(BJ)": 0.38, "rev-vdW-DF2": 0.32, "RPBE": 0.67, "ωB97M-V": 0.33}, {"member": "LaF₃(0001)", "note": "[La with 2 acac] + Sn(acac)₂ → [La with 3 acac] + SnF(acac). By a learned potential, the surface with 3 acac on its La atom and 3 F fewer is metastable by about 0.9 eV.", "r²SCAN+rVV10": 0.33, "HSE06-D3(BJ)": 0.35, "rev-vdW-DF2": 0.35, "RPBE": 1.34, "ωB97M-V": 0.22}, {"member": "ScF₃(100) at its fivefold site", "note": "[Sc with 2 acac] + Sn(acac)₂ → [Sc with 3 acac] + SnF(acac). With 3 acac, the Sc atom has moved 3.4 Å from its site, and is already partly removed. By a learned potential, the surface with 3 acac on its Sc atom and 3 F fewer is metastable by about 2.7 eV. Its own record lists a doubt.", "r²SCAN+rVV10": 0.9, "HSE06-D3(BJ)": 0.99, "rev-vdW-DF2": 0.87, "ωB97M-V": 0.91}, {"member": "ScF₃(100) at its sixfold site", "note": "[Sc with 2 acac] + Sn(acac)₂ → [Sc with 3 acac] + SnF(acac). By a learned potential, the surface with 3 acac on its Sc atom and 3 F fewer is metastable by about 1.4 eV. Its own record lists a doubt.", "r²SCAN+rVV10": 0.54, "HSE06-D3(BJ)": 0.66, "rev-vdW-DF2": 0.67, "RPBE": 1.59}, {"member": "SnF₄(001)", "note": "[Sn with 2 acac] + Sn(acac)₂ → [Sn with 3 acac] + SnF(acac). With 3 acac, the Sn atom has moved 4.6 Å from its site, and is already partly removed. By a learned potential, the surface with 3 acac on its Sn atom and 3 F fewer is metastable by about 0.8 eV. Its own record lists a doubt.", "r²SCAN+rVV10": 0.31, "HSE06-D3(BJ)": 0.01, "rev-vdW-DF2": 0.24, "RPBE": -0.03}, {"member": "YF₃(010)", "note": "[Y with 2 acac] + Sn(acac)₂ → [Y with 3 acac] + SnF(acac). By a learned potential, the surface with 3 acac on its Y atom and 3 F fewer is metastable by about 0.6 eV.", "r²SCAN+rVV10": 0.2, "HSE06-D3(BJ)": 0.25, "rev-vdW-DF2": 0.39, "ωB97M-V": 0.14}, {"member": "YF₃(010) with one added YF₃ unit", "note": "[Y with 2 acac] + Sn(acac)₂ → [Y with 3 acac] + SnF(acac).", "r²SCAN+rVV10": -0.16, "HSE06-D3(BJ)": -0.11, "rev-vdW-DF2": 0.0, "ωB97M-V": -0.21}, {"member": "amorphous AlF₃", "note": "No reliable value was found."}, {"member": "amorphous AlOF", "note": "No reliable value was found."}, {"member": "amorphous Al₂O₃ with 7.2 F per nm²", "note": "[Al with 2 acac] + Sn(acac)₂ → [Al with 3 acac] + SnF(acac). With 2 acac, the Al atom has moved 2.8 Å from its site. With 3 acac, the Al atom has moved 2.9 Å from its site. The whole face can rebuild to a lower form. Its own record lists a doubt.", "r²SCAN+rVV10": 0.43, "HSE06-D3(BJ)": 0.34, "rev-vdW-DF2": 0.59, "ωB97M-V": 0.3}, {"member": "amorphous GaF₃", "note": "[Ga with 2 acac] + Sn(acac)₂ → [Ga with 3 acac] + SnF(acac). By a learned potential, the surface with 2 acac on its Ga atom and 2 F fewer is metastable by about 0.3 eV. Its own record lists a doubt.", "r²SCAN+rVV10": -0.01, "HSE06-D3(BJ)": -0.08, "rev-vdW-DF2": -0.07, "RPBE": 0.7, "ωB97M-V": -0.13}, {"member": "amorphous HfF₄", "note": "[Hf with 2 acac] + Sn(acac)₂ → [Hf with 3 acac] + SnF(acac). With 3 acac, 2 of the surface's own F have gone to new sites, and that state's energy includes this, on which the methods can differ much. By a learned potential, the surface with 3 acac on its Hf atom and 3 F fewer is metastable by about 0.4 eV. Its own record lists a doubt.", "r²SCAN+rVV10": 0.2, "HSE06-D3(BJ)": 0.18, "rev-vdW-DF2": 0.27, "RPBE": 0.94, "ωB97M-V": 0.1}, {"member": "amorphous HfOF₂", "note": "[Hf with 2 acac] + Sn(acac)₂ → [Hf with 3 acac] + SnF(acac). It starts from a rebuilt surface, 0.24 eV below the prepared one in r²SCAN+rVV10, in which the Hf atom has moved 2.1 Å and has 6 F and 1 O as neighbours. With 2 acac, 1 of the surface's own F has gone to a new site, and that state's energy includes this, on which the methods can differ much. With 3 acac, the Hf atom has moved 2.0 Å from its place in the rebuilt surface. By a learned potential, the surface with 3 acac on its Hf atom and 3 F fewer is metastable by about 0.3 eV. Its own record lists a doubt.", "r²SCAN+rVV10": 0.22, "HSE06-D3(BJ)": 0.17, "rev-vdW-DF2": 0.26, "RPBE": 1.11, "ωB97M-V": 0.14}, {"member": "amorphous HfO₂ with 6.7 F per nm²", "note": "[Hf with 2 acac] + Sn(acac)₂ → [Hf with 3 acac] + SnF(acac). It starts from a rebuilt surface, 0.21 eV below the prepared one in r²SCAN+rVV10, in which the Hf atom has 5 F and 1 O as neighbours. An O and an F beside that atom have traded sites. With 3 acac, 1 of the surface's own O has changed site. That state's energy includes this, on which the methods can differ much. The whole face can rebuild to a lower form. Its own record lists a doubt.", "r²SCAN+rVV10": -0.48, "HSE06-D3(BJ)": -0.64, "rev-vdW-DF2": -0.44, "RPBE": 0.26, "ωB97M-V": -0.56}, {"member": "amorphous ZrF₄", "note": "[Zr with 2 acac] + Sn(acac)₂ → [Zr with 3 acac] + SnF(acac). With 3 acac, the Zr atom has moved 2.7 Å from its site. With 3 acac, a ligand is mainly bonded to a neighbouring Zr atom. Its own record lists a doubt.", "HSE06-D3(BJ)": 0.03, "rev-vdW-DF2": 0.05, "RPBE": 0.18, "ωB97M-V": 0.12}, {"member": "fluorinated anatase TiO₂(101), with 10.3 F per nm²", "note": "[Ti with 2 acac] + Sn(acac)₂ → [Ti with 3 acac] + SnF(acac). With 3 acac, 1 of the surface's own O has changed site. That state's energy includes this, on which the methods can differ much. With 3 acac, the Ti atom has moved 2.8 Å from its site, and is already partly removed. Its own record lists a doubt.", "r²SCAN+rVV10": 0.48, "HSE06-D3(BJ)": 0.2, "rev-vdW-DF2": 0.3, "RPBE": 0.22, "ωB97M-V": 0.36}, {"member": "fluorinated bixbyite In₂O₃(111), with 3.4 F per nm²", "note": "[In with 2 acac] + Sn(acac)₂ → [In with 3 acac] + SnF(acac). With 2 acac, 2 of the surface's own F have gone to new sites, and that state's energy includes this, on which the methods can differ much. With 3 acac, 3 of the surface's own F have gone to new sites, and that state's energy includes this, on which the methods can differ much. By a learned potential, the surface with 3 acac on its In atom and 3 F fewer is metastable by about 1.6 eV.", "r²SCAN+rVV10": 0.36, "HSE06-D3(BJ)": 0.27, "rev-vdW-DF2": 0.5, "RPBE": 1.45, "ωB97M-V": 0.28}, {"member": "fluorinated bixbyite Y₂O₃(111), with 3.1 F per nm²", "note": "No reliable value was found."}, {"member": "fluorinated monoclinic HfO₂(-111), with 18.3 F per nm²", "note": "[Hf with 2 acac] + Sn(acac)₂ → [Hf with 3 acac] + SnF(acac). It starts from a rebuilt surface, 1.19 eV below the prepared one in r²SCAN+rVV10, in which the Hf atom has already come out onto the surface, 6.3 Å from its site, and has 6 F as neighbours. An O and an F have also traded sites 8 Å from that atom, which gives 0.2 eV of that gain. With 2 acac, 1 of the surface's own O has changed site. That state's energy includes this, on which the methods can differ much. With 3 acac, 1 of the surface's own O has changed site. That state's energy includes this, on which the methods can differ much. With 3 acac, the Hf atom has moved 6.4 Å from its place in the rebuilt surface. The whole face can rebuild to a lower form. Its own record lists a doubt.", "r²SCAN+rVV10": -0.21, "rev-vdW-DF2": -0.16}, {"member": "fluorinated monoclinic ZrO₂(-111), with 18.0 F per nm²", "note": "[Zr with 2 acac] + Sn(acac)₂ → [Zr with 3 acac] + SnF(acac). It starts from a rebuilt surface, 0.85 eV below the prepared one in r²SCAN+rVV10, in which the Zr atom has already come out onto the surface, 6.4 Å from its site, and has 6 F as neighbours. An O and an F have also traded sites 8 Å from that atom, which gives 0.2 eV of that gain. With 2 acac, 1 of the surface's own O has changed site. That state's energy includes this, on which the methods can differ much. With 3 acac, 1 of the surface's own O has changed site. That state's energy includes this, on which the methods can differ much. With 3 acac, the Zr atom has moved 6.5 Å from its place in the rebuilt surface. The whole face can rebuild to a lower form. Its own record lists a doubt.", "r²SCAN+rVV10": -0.16, "HSE06-D3(BJ)": -0.24, "rev-vdW-DF2": -0.12, "RPBE": 0.48, "ωB97M-V": -0.22}, {"member": "fluorinated rutile SnO₂(110), with 9.3 F per nm²", "note": "[Sn with 2 acac] + Sn(acac)₂ → [Sn with 3 acac] + SnF(acac). With 2 acac, 2 of the surface's own O have changed site. That state's energy includes this, on which the methods can differ much. With 2 acac, the Sn atom has moved 2.1 Å from its site, and is already partly removed. With 3 acac, 2 of the surface's own O have changed site. That state's energy includes this, on which the methods can differ much. With 3 acac, the Sn atom has moved 6.3 Å from its site, and is already partly removed. By a learned potential, the surface with 3 acac on its Sn atom and 3 F fewer is metastable by about 0.4 eV. Its own record lists a doubt.", "r²SCAN+rVV10": 0.17, "HSE06-D3(BJ)": 0.14, "rev-vdW-DF2": 0.18, "ωB97M-V": 0.1}, {"member": "fluorinated α-Al₂O₃(0001), with 10.2 F per nm²", "note": "[Al with 2 acac] + Sn(acac)₂ → [Al with 3 acac] + SnF(acac). It starts from a rebuilt surface, 0.97 eV below the prepared one in r²SCAN+rVV10, in which the Al atom has moved 5.5 Å and has 3 F and 3 O as neighbours. With 3 acac, 1 of the surface's own F has gone to a new site, and that state's energy includes this, on which the methods can differ much. By a learned potential, the surface with 3 acac on its Al atom and 3 F fewer is metastable by about 0.5 eV. Its own record lists a doubt.", "r²SCAN+rVV10": -0.06, "HSE06-D3(BJ)": -0.07, "rev-vdW-DF2": 0.03, "RPBE": 1.15, "ωB97M-V": -0.21}, {"member": "fluorinated α-Al₂O₃(0001), with 15.3 F per nm²", "note": "[Al with 2 acac] + Sn(acac)₂ → [Al with 3 acac] + SnF(acac). With 2 acac, the Al atom has moved 3.1 Å from its site, and is already partly removed. With 3 acac, the Al atom has moved 5.3 Å from its site, and is already partly removed. By a learned potential, the surface with 3 acac on its Al atom and 3 F fewer is metastable by about 0.7 eV. Its own record lists a doubt.", "r²SCAN+rVV10": 0.34, "HSE06-D3(BJ)": 0.32, "rev-vdW-DF2": 0.34, "RPBE": 0.9}, {"member": "fluorinated β-Ga₂O₃(010), with 11.6 F per nm²", "note": "No reliable value was found."}, {"member": "α-AlF₃(01-12) at its fivefold site", "note": "[Al with 2 acac] + Sn(acac)₂ → [Al with 3 acac] + SnF(acac). With 3 acac, the Al atom has moved 2.3 Å from its site, and is already partly removed. By a learned potential, the surface with 3 acac on its Al atom and 3 F fewer is metastable by about 2.1 eV. Its own record lists a doubt.", "rev-vdW-DF2": 0.92, "RPBE": 0.89, "ωB97M-V": 1.08}, {"member": "α-AlF₃(01-12) at its sixfold site", "note": "[Al with 2 acac] + Sn(acac)₂ → [Al with 3 acac] + SnF(acac). By a learned potential, the surface with 3 acac on its Al atom and 3 F fewer is metastable by about 1.8 eV. Its own record lists a doubt.", "r²SCAN+rVV10": 0.64, "HSE06-D3(BJ)": 0.45, "RPBE": 0.62, "ωB97M-V": 0.64}, {"member": "α-AlF₃(01-12) with one added AlF₃ unit", "note": "[Al with 2 acac] + Sn(acac)₂ → [Al with 3 acac] + SnF(acac). With 3 acac, the Al atom has moved 2.0 Å from its site. By a learned potential, the surface with 3 acac on its Al atom and 3 F fewer is metastable by about 0.8 eV.", "r²SCAN+rVV10": -0.47, "HSE06-D3(BJ)": -0.39, "rev-vdW-DF2": -0.3, "RPBE": 0.87, "ωB97M-V": -0.58}, {"member": "α-AlF₃(11-20)", "note": "[Al with 2 acac] + Sn(acac)₂ → [Al with 3 acac] + SnF(acac). By a learned potential, the surface with 3 acac on its Al atom and 3 F fewer is metastable by about 1.5 eV.", "r²SCAN+rVV10": 0.1, "HSE06-D3(BJ)": 0.27, "rev-vdW-DF2": 0.25, "RPBE": 1.43, "ωB97M-V": 0.04}, {"member": "β-ZrF₄(-111)", "note": "[Zr with 2 acac] + Sn(acac)₂ → [Zr with 3 acac] + SnF(acac). With 2 acac, the Zr atom has moved 3.2 Å from its site, and is already partly removed. With 3 acac, the Zr atom has moved 3.1 Å from its site, and is already partly removed.", "r²SCAN+rVV10": -0.15, "HSE06-D3(BJ)": -0.17, "rev-vdW-DF2": -0.1, "RPBE": 0.48, "ωB97M-V": -0.23}, {"member": "β-ZrF₄(100)", "note": "[Zr with 2 acac] + Sn(acac)₂ → [Zr with 3 acac] + SnF(acac). By a learned potential, the surface with 3 acac on its Zr atom and 3 F fewer is metastable by about 0.6 eV. Its own record lists a doubt.", "r²SCAN+rVV10": 0.05, "HSE06-D3(BJ)": 0.11, "rev-vdW-DF2": 0.22, "RPBE": 1.23, "ωB97M-V": -0.02}, {"member": "β-ZrF₄(100) with one added ZrF₄ unit", "note": "[Zr with 2 acac] + Sn(acac)₂ → [Zr with 3 acac] + SnF(acac). It starts from a rebuilt surface, 0.06 eV below the prepared one in r²SCAN+rVV10, in which the Zr atom has 6 F as neighbours. HSE06-D3(BJ), rev-vdW-DF2 and above all RPBE put the prepared surface below the rebuilt one, which shifts their values wherever only one side is rebuilt. With 2 acac, 1 of the surface's own F has gone to a new site, and that state's energy includes this, on which the methods can differ much. By a learned potential, the surface with 3 acac on its Zr atom and 3 F fewer is metastable by about 0.3 eV. Its own record lists a doubt.", "r²SCAN+rVV10": -0.45, "HSE06-D3(BJ)": -0.47, "RPBE": 0.7, "ωB97M-V": -0.54}]}, {"quantity": "the energy of the whole removal from this site by that reagent, in eV", "methods_and_checks": ["A model of a step in thermal atomic layer etching. Materials and reagents are varied systematically, so this pair needn't be a known or workable etch. Each value is the energy of its equation's right side less the left, so a large positive one is a very unfavourable step. What isn't in square brackets is a gas. Each gas is the one written molecule, though some would condense or form dimers, as those of Al and Ga do strongly. Plane-wave PAW DFT, with no zero-point terms. Learned potentials proposed the structures, r²SCAN+rVV10 converged them, and any other method is a single point on those. RPBE has no dispersion term, so can put a state that dispersion binds, as it does a large adsorbed molecule, far too high. This sort missed our check against the temperatures at which chlorosilanes and TiCl₄ begin to etch fluoride powders, which tests only an order. Over 17 cases, the energy of an atom's whole removal from one flat face in r²SCAN+rVV10 put 28 of 38 like pairs (74%) in the measured order, where the mark was 75% and chance gives 50%. Those cases rest on seven slabs, and no other ligand or sort of surface was tested. With two or more ligands on the atom, one search alone can miss a far lower form. "], "members": [{"member": "CrF₃(01-12) at its fivefold site", "note": "[surface] + 3 Sn(acac)₂ → [vacancy] + Cr(acac)₃ + 3 SnF(acac). In r²SCAN+rVV10 the vacancy can heal by 1.5 eV. HSE06-D3(BJ) and rev-vdW-DF2 are less sure here. Its own record lists a doubt. ", "r²SCAN+rVV10": 3.07, "HSE06-D3(BJ)": 2.94, "rev-vdW-DF2": 2.12, "RPBE": 0.32}, {"member": "FeF₃(01-12) at its fivefold site", "note": "[surface] + 3 Sn(acac)₂ → [vacancy] + Fe(acac)₃ + 3 SnF(acac). In r²SCAN+rVV10 another spin of Fe(acac)₃ lies within 0.3 eV, which the other methods didn't calculate and may prefer. In r²SCAN+rVV10 the vacancy can heal by 0.5 eV. HSE06-D3(BJ) is less sure here. Its own record lists a doubt.", "r²SCAN+rVV10": 2.94, "HSE06-D3(BJ)": 2.54, "rev-vdW-DF2": 2.21, "ωB97M-V": 3.04}, {"member": "GaF₃(01-12) at its fivefold site", "note": "[surface] + 3 Sn(acac)₂ → [vacancy] + Ga(acac)₃ + 3 SnF(acac). In r²SCAN+rVV10 the vacancy can heal by 1.1 eV.", "r²SCAN+rVV10": 2.79, "HSE06-D3(BJ)": 2.39, "rev-vdW-DF2": 2.05, "RPBE": 0.42, "ωB97M-V": 2.73}, {"member": "GaF₃(01-12) at its sixfold site", "note": "[surface] + 3 Sn(acac)₂ → [vacancy] + Ga(acac)₃ + 3 SnF(acac). In r²SCAN+rVV10 the vacancy can heal by 1.0 eV. Its own record lists a doubt.", "HSE06-D3(BJ)": 2.26, "rev-vdW-DF2": 1.94, "RPBE": 0.2, "ωB97M-V": 2.57}, {"member": "GaF₃(01-12) with one added GaF₃ unit", "note": "[surface] + 3 Sn(acac)₂ → [vacancy] + Ga(acac)₃ + 3 SnF(acac).", "r²SCAN+rVV10": 1.03, "HSE06-D3(BJ)": 0.64, "rev-vdW-DF2": 0.47, "RPBE": -0.92, "ωB97M-V": 0.98}, {"member": "HfF₄(-111)", "note": "[surface] + 3 Sn(acac)₂ → [vacancy] + HfF(acac)₃ + 3 SnF(acac). This slab ends otherwise than ZrF₄'s of the same face, with two terminal F on the site for one, so their difference isn't the element's.", "r²SCAN+rVV10": 1.96, "HSE06-D3(BJ)": 1.87, "rev-vdW-DF2": 1.57, "RPBE": 0.44, "ωB97M-V": 1.95}, {"member": "HfF₄(100)", "note": "[surface] + 3 Sn(acac)₂ → [vacancy] + HfF(acac)₃ + 3 SnF(acac). Its own record lists a doubt.", "r²SCAN+rVV10": 2.65, "HSE06-D3(BJ)": 2.3, "rev-vdW-DF2": 1.92, "RPBE": 0.08, "ωB97M-V": 2.68}, {"member": "HfF₄(100) with one added HfF₄ unit", "note": "[surface] + 3 Sn(acac)₂ → [vacancy] + HfF(acac)₃ + 3 SnF(acac). It starts from a rebuilt surface, 0.09 eV below the prepared one in r²SCAN+rVV10, in which the Hf atom has 6 F as neighbours. HSE06-D3(BJ), rev-vdW-DF2 and above all RPBE put the prepared surface below the rebuilt one, which shifts their values wherever only one side is rebuilt. Its own record lists a doubt.", "r²SCAN+rVV10": 1.21, "ωB97M-V": 1.26}, {"member": "InF₃(01-12)", "note": "[surface] + 3 Sn(acac)₂ → [vacancy] + In(acac)₃ + 3 SnF(acac). Its own record lists a doubt.", "r²SCAN+rVV10": 2.48, "HSE06-D3(BJ)": 2.11, "rev-vdW-DF2": 1.79, "RPBE": 0.14, "ωB97M-V": 2.43}, {"member": "LaF₃(0001)", "note": "[surface] + 3 Sn(acac)₂ → [vacancy] + La(acac)₃ + 3 SnF(acac).", "r²SCAN+rVV10": 4.98, "HSE06-D3(BJ)": 4.37, "rev-vdW-DF2": 4.09, "RPBE": 1.32, "ωB97M-V": 5.08}, {"member": "ScF₃(100) at its fivefold site", "note": "[surface] + 3 Sn(acac)₂ → [vacancy] + Sc(acac)₃ + 3 SnF(acac). In r²SCAN+rVV10 the vacancy can heal by 0.5 eV. Its own record lists a doubt.", "r²SCAN+rVV10": 3.07, "HSE06-D3(BJ)": 3.51, "rev-vdW-DF2": 3.02, "RPBE": 2.48, "ωB97M-V": 3.14}, {"member": "ScF₃(100) at its sixfold site", "note": "[surface] + 3 Sn(acac)₂ → [vacancy] + Sc(acac)₃ + 3 SnF(acac). Its own record lists a doubt.", "r²SCAN+rVV10": 2.61, "HSE06-D3(BJ)": 3.06, "rev-vdW-DF2": 2.58, "RPBE": 2.11, "ωB97M-V": 2.64}, {"member": "SnF₄(001)", "note": "[surface] + 3 Sn(acac)₂ → [vacancy] + SnF(acac)₃ + 3 SnF(acac). Its own record lists a doubt.", "r²SCAN+rVV10": 3.52, "HSE06-D3(BJ)": 3.17, "rev-vdW-DF2": 2.46, "RPBE": 0.63, "ωB97M-V": 3.41}, {"member": "YF₃(010)", "note": "[surface] + 3 Sn(acac)₂ → [vacancy] + Y(acac)₃ + 3 SnF(acac).", "r²SCAN+rVV10": 4.5, "HSE06-D3(BJ)": 3.83, "rev-vdW-DF2": 3.69, "RPBE": 1.19, "ωB97M-V": 4.59}, {"member": "YF₃(010) with one added YF₃ unit", "note": "[surface] + 3 Sn(acac)₂ → [vacancy] + Y(acac)₃ + 3 SnF(acac).", "r²SCAN+rVV10": 1.43, "HSE06-D3(BJ)": 1.19, "rev-vdW-DF2": 1.09, "RPBE": -0.41, "ωB97M-V": 1.34}, {"member": "amorphous AlF₃", "note": "[surface] + 3 Sn(acac)₂ → [vacancy] + Al(acac)₃ + 3 SnF(acac). Its own record lists a doubt.", "r²SCAN+rVV10": 2.49, "HSE06-D3(BJ)": 2.07, "rev-vdW-DF2": 2.0, "ωB97M-V": 2.42}, {"member": "amorphous AlOF", "note": "[surface] + 3 Sn(acac)₂ → [vacancy] + Al(acac)₃ + 3 SnF(acac). It starts from a rebuilt surface, 0.21 eV below the prepared one in r²SCAN+rVV10, in which the Al atom has 4 F and 2 O as neighbours. An O and an F have also traded sites about 5 Å from that atom, which gives 0.05 eV of that gain. Around the vacancy, 1 of the surface's own O has changed site. That state's energy includes this, on which the methods can differ much. In r²SCAN+rVV10 the vacancy can heal by 0.8 eV. Its own record lists a doubt.", "r²SCAN+rVV10": 3.67, "HSE06-D3(BJ)": 3.38, "rev-vdW-DF2": 2.9, "RPBE": 0.89, "ωB97M-V": 3.63}, {"member": "amorphous Al₂O₃ with 7.2 F per nm²", "note": "[surface] + 3 Sn(acac)₂ → [vacancy] + Al(acac)₃ + 3 SnF(acac). The whole face can rebuild to a lower form. Its own record lists a doubt.", "r²SCAN+rVV10": 1.42, "HSE06-D3(BJ)": 1.35, "rev-vdW-DF2": 1.07, "RPBE": -0.15, "ωB97M-V": 1.37}, {"member": "amorphous GaF₃", "note": "[surface] + 3 Sn(acac)₂ → [vacancy] + Ga(acac)₃ + 3 SnF(acac). In r²SCAN+rVV10 the vacancy can heal by 0.1 eV. Its own record lists a doubt.", "r²SCAN+rVV10": 1.14, "rev-vdW-DF2": 0.77, "RPBE": -0.18, "ωB97M-V": 1.17}, {"member": "amorphous HfF₄", "note": "[surface] + 3 Sn(acac)₂ → [vacancy] + HfF(acac)₃ + 3 SnF(acac). Its own record lists a doubt.", "r²SCAN+rVV10": 2.0, "HSE06-D3(BJ)": 1.8, "rev-vdW-DF2": 1.45, "RPBE": -0.01, "ωB97M-V": 2.05}, {"member": "amorphous HfOF₂", "note": "[surface] + 3 Sn(acac)₂ → [vacancy] + HfF(acac)₃ + 3 SnF(acac). It starts from a rebuilt surface, 0.24 eV below the prepared one in r²SCAN+rVV10, in which the Hf atom has moved 2.1 Å and has 6 F and 1 O as neighbours. Its own record lists a doubt.", "r²SCAN+rVV10": 2.19, "HSE06-D3(BJ)": 1.72, "RPBE": -0.5, "ωB97M-V": 2.28}, {"member": "amorphous HfO₂ with 6.7 F per nm²", "note": "[surface] + 3 Sn(acac)₂ → [vacancy] + HfF(acac)₃ + 3 SnF(acac). It starts from a rebuilt surface, 0.21 eV below the prepared one in r²SCAN+rVV10, in which the Hf atom has 5 F and 1 O as neighbours. An O and an F beside that atom have traded sites. Around the vacancy, 1 of the surface's own O has changed site. That state's energy includes this, on which the methods can differ much. The whole face can rebuild to a lower form. Its own record lists a doubt.", "r²SCAN+rVV10": 3.53, "HSE06-D3(BJ)": 3.34, "rev-vdW-DF2": 2.86, "RPBE": 1.25, "ωB97M-V": 3.66}, {"member": "amorphous ZrF₄", "note": "[surface] + 3 Sn(acac)₂ → [vacancy] + ZrF(acac)₃ + 3 SnF(acac). Its own record lists a doubt.", "r²SCAN+rVV10": 2.09, "HSE06-D3(BJ)": 1.91, "rev-vdW-DF2": 1.7, "RPBE": 0.7, "ωB97M-V": 2.12}, {"member": "fluorinated anatase TiO₂(101), with 10.3 F per nm²", "note": "[surface] + 3 Sn(acac)₂ → [vacancy] + TiF(acac)₃ + 3 SnF(acac). Around the vacancy, 1 of the surface's own O has changed site. That state's energy includes this, on which the methods can differ much. Its own record lists a doubt.", "r²SCAN+rVV10": 3.56, "HSE06-D3(BJ)": 3.72, "rev-vdW-DF2": 2.98, "RPBE": 1.42, "ωB97M-V": 3.74}, {"member": "fluorinated bixbyite In₂O₃(111), with 3.4 F per nm²", "note": "[surface] + 3 Sn(acac)₂ → [vacancy] + In(acac)₃ + 3 SnF(acac).", "r²SCAN+rVV10": 4.28, "HSE06-D3(BJ)": 3.88, "rev-vdW-DF2": 3.49, "RPBE": 1.53, "ωB97M-V": 4.43}, {"member": "fluorinated bixbyite Y₂O₃(111), with 3.1 F per nm²", "note": "[surface] + 3 Sn(acac)₂ → [vacancy] + Y(acac)₃ + 3 SnF(acac).", "r²SCAN+rVV10": 6.5, "HSE06-D3(BJ)": 6.18, "rev-vdW-DF2": 5.76, "RPBE": 3.51, "ωB97M-V": 6.77}, {"member": "fluorinated monoclinic HfO₂(-111), with 18.3 F per nm²", "note": "[surface] + 3 Sn(acac)₂ → [vacancy] + HfF(acac)₃ + 3 SnF(acac). It starts from a rebuilt surface, 1.19 eV below the prepared one in r²SCAN+rVV10, in which the Hf atom has already come out onto the surface, 6.3 Å from its site, and has 6 F as neighbours. An O and an F have also traded sites 8 Å from that atom, which gives 0.2 eV of that gain. The whole face can rebuild to a lower form. Its own record lists a doubt.", "r²SCAN+rVV10": 1.78, "rev-vdW-DF2": 1.41, "RPBE": 0.3, "ωB97M-V": 1.86}, {"member": "fluorinated monoclinic ZrO₂(-111), with 18.0 F per nm²", "note": "[surface] + 3 Sn(acac)₂ → [vacancy] + ZrF(acac)₃ + 3 SnF(acac). It starts from a rebuilt surface, 0.85 eV below the prepared one in r²SCAN+rVV10, in which the Zr atom has already come out onto the surface, 6.4 Å from its site, and has 6 F as neighbours. An O and an F have also traded sites 8 Å from that atom, which gives 0.2 eV of that gain. The whole face can rebuild to a lower form. Its own record lists a doubt.", "r²SCAN+rVV10": 1.77, "HSE06-D3(BJ)": 1.64, "rev-vdW-DF2": 1.4, "RPBE": 0.25, "ωB97M-V": 1.85}, {"member": "fluorinated rutile SnO₂(110), with 9.3 F per nm²", "note": "[surface] + 3 Sn(acac)₂ → [vacancy] + SnF(acac)₃ + 3 SnF(acac). Its own record lists a doubt.", "r²SCAN+rVV10": 4.91, "HSE06-D3(BJ)": 4.86, "rev-vdW-DF2": 3.87, "RPBE": 1.83, "ωB97M-V": 5.09}, {"member": "fluorinated α-Al₂O₃(0001), with 10.2 F per nm²", "note": "[surface] + 3 Sn(acac)₂ → [vacancy] + Al(acac)₃ + 3 SnF(acac). It starts from a rebuilt surface, 0.97 eV below the prepared one in r²SCAN+rVV10, in which the Al atom has moved 5.5 Å and has 3 F and 3 O as neighbours. Its own record lists a doubt.", "r²SCAN+rVV10": 2.56, "HSE06-D3(BJ)": 2.43, "rev-vdW-DF2": 2.2, "RPBE": 0.95, "ωB97M-V": 2.52}, {"member": "fluorinated α-Al₂O₃(0001), with 15.3 F per nm²", "note": "[surface] + 3 Sn(acac)₂ → [vacancy] + Al(acac)₃ + 3 SnF(acac). Its own record lists a doubt.", "r²SCAN+rVV10": 2.96, "HSE06-D3(BJ)": 2.74, "rev-vdW-DF2": 2.32, "RPBE": 0.54, "ωB97M-V": 2.89}, {"member": "fluorinated β-Ga₂O₃(010), with 11.6 F per nm²", "note": "[surface] + 3 Sn(acac)₂ → [vacancy] + Ga(acac)₃ + 3 SnF(acac). In r²SCAN+rVV10 the vacancy can heal by 1.2 eV. The whole face can rebuild to a lower form. Its own record lists a doubt.", "r²SCAN+rVV10": 3.01, "HSE06-D3(BJ)": 2.51, "rev-vdW-DF2": 2.3, "RPBE": 0.35, "ωB97M-V": 3.09}, {"member": "α-AlF₃(01-12) at its fivefold site", "note": "[surface] + 3 Sn(acac)₂ → [vacancy] + Al(acac)₃ + 3 SnF(acac). In r²SCAN+rVV10 the vacancy can heal by 0.7 eV. Its own record lists a doubt.", "r²SCAN+rVV10": 3.79, "HSE06-D3(BJ)": 3.37, "rev-vdW-DF2": 3.07, "RPBE": 1.33, "ωB97M-V": 3.68}, {"member": "α-AlF₃(01-12) at its sixfold site", "note": "[surface] + 3 Sn(acac)₂ → [vacancy] + Al(acac)₃ + 3 SnF(acac). In r²SCAN+rVV10 the vacancy can heal by 0.8 eV. Its own record lists a doubt.", "r²SCAN+rVV10": 3.86, "HSE06-D3(BJ)": 3.44, "rev-vdW-DF2": 3.12, "RPBE": 1.41, "ωB97M-V": 3.74}, {"member": "α-AlF₃(01-12) with one added AlF₃ unit", "note": "[surface] + 3 Sn(acac)₂ → [vacancy] + Al(acac)₃ + 3 SnF(acac).", "r²SCAN+rVV10": 1.61, "HSE06-D3(BJ)": 1.33, "rev-vdW-DF2": 1.16, "RPBE": -0.09, "ωB97M-V": 1.53}, {"member": "α-AlF₃(11-20)", "note": "[surface] + 3 Sn(acac)₂ → [vacancy] + Al(acac)₃ + 3 SnF(acac). In r²SCAN+rVV10 the vacancy can heal by 0.9 eV.", "r²SCAN+rVV10": 2.38, "HSE06-D3(BJ)": 2.05, "rev-vdW-DF2": 1.83, "RPBE": 0.33, "ωB97M-V": 2.27}, {"member": "β-ZrF₄(-111)", "note": "[surface] + 3 Sn(acac)₂ → [vacancy] + ZrF(acac)₃ + 3 SnF(acac).", "r²SCAN+rVV10": 1.86, "HSE06-D3(BJ)": 1.59, "rev-vdW-DF2": 1.33, "RPBE": -0.11, "ωB97M-V": 1.89}, {"member": "β-ZrF₄(100)", "note": "[surface] + 3 Sn(acac)₂ → [vacancy] + ZrF(acac)₃ + 3 SnF(acac). Its own record lists a doubt.", "r²SCAN+rVV10": 2.56, "HSE06-D3(BJ)": 2.27, "rev-vdW-DF2": 1.87, "RPBE": 0.01, "ωB97M-V": 2.63}, {"member": "β-ZrF₄(100) with one added ZrF₄ unit", "note": "[surface] + 3 Sn(acac)₂ → [vacancy] + ZrF(acac)₃ + 3 SnF(acac). It starts from a rebuilt surface, 0.06 eV below the prepared one in r²SCAN+rVV10, in which the Zr atom has 6 F as neighbours. HSE06-D3(BJ), rev-vdW-DF2 and above all RPBE put the prepared surface below the rebuilt one, which shifts their values wherever only one side is rebuilt. Its own record lists a doubt.", "r²SCAN+rVV10": 1.21, "ωB97M-V": 1.26}]}]}